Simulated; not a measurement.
{"series": "Added H atoms in amorphous In–Ga–Zn oxides in which Zn is 1/2 of the cations", "what_changes": "how much of the rest is Ga, in place of In, and the rate of cooling where the members' names differ in it", "about": "These values are gathered from the members' own records, and the series may have further members that aren't given here. A pair of members is compared in the methods that have both. The methods disagree on it if two put it in opposite orders, each by more than any stated margin, and it's otherwise too close to tell if one is within that margin. Signs are counted likewise. A percentage is null where the mean size is within the margin. Agreement between methods doesn't show that they're right.", "quantities": [{"quantity": "the share of sites that aren't at charge +1 with the Fermi level at the conduction edge, before any hop, in %", "methods_and_checks": ["Plane-wave PAW DFT, in periodic amorphous cells of about 72 metal atoms that a learned potential quenched and r²SCAN relaxed. r²SCAN found the structures, and the hybrids are single points there. DD-PBE0 has 1/ε∞ of exact exchange, and HISS is a double range-separated hybrid. \"HSE06, relaxed\" is no single point, but has each structure converged again in HSE06. At each charge DFT relaxed starting structures about the site, and for a full shell that stayed there a learned potential proposed more. The lowest form at the site was taken, which needn't be the lowest in the cell. Where hops were searched, it then settled, step by step, into any lower minimum that it reaches with its electrons kept, either over less than 0.2 eV or, if that minimum is no hop away, by a way no higher than its lowest hop. Values are for the settled form unless they say otherwise. H was searched throughout one sphere, of radius 3.5 Å about an O, so its forms lie at different places. At +1 it's a hydroxyl. At −1 it was searched as H⁻ on metal, and separately as a hydroxyl beside two electrons that metals trap within 4.2 Å of the H, and a level takes the lower of those in each method unless it says otherwise. That second search mostly began by drawing two metals together as the O between them made way. It had no learned potential, hops or settling, so how fast its form arises is unknown, and charge 0 wasn't started from it. A formation energy has the Fermi level at the conduction edge, counts O from ½O₂ and H from ½H₂ at rest, and has Kumagai and Oba's correction for a charge's images. A level (q/q′) is the Fermi level at which those charges tie. Levels are counted from the same method's conduction edge in the perfect cell, with its atoms at rest, so a negative one is in the gap and a positive one in the band. A site that traps nothing in r²SCAN counts as a donor in the hybrids too, in which no search was made. From each method's conduction edge, 29 levels lay on average 0.57 eV higher in r²SCAN than in the RPA with G₀W₀'s edge, and 0.40 higher in HSE06 (19 and 14% of G₀W₀'s gap). DD-PBE0's and HISS's differed from the RPA's by 2 and 5% of it (root mean squares), though their gaps are 17% wider. In a larger sample r²SCAN's offset from the RPA was about 60% greater in Ga₂O₃ than in In-rich films, and HSE06's 35% (from seven and eight levels), so both probably understate a fall in levels with Ga. Shallow forms may ionise in a larger cell, and are commonest in films with little Ga. We found no measured thermodynamic level or formation energy of this defect in an amorphous film, so those and their trends with composition are unchecked. r²SCAN and HSE06 make H a shallow donor in crystalline ZnO, In₂O₃ and β-Ga₂O₃, as H or muonium is observed to be, while DD-PBE0 and HISS put its (+1/−1) level 0.3 eV under β-Ga₂O₃'s conduction edge. In dense amorphous InGaZnO₄ each method makes the lowest H⁺ stabler than the lowest H⁻ up to the conduction edge, in all eight cells, and in HSE06 no neutral atom was stable at any of 58 sites, as measured carriers and muons imply. A hydroxyl beside two trapped electrons, which was searched after that check, is stabler than the cell's lowest H⁺ at the edge in one of them in DD-PBE0 and HISS, and in none in r²SCAN or HSE06. With no bar set, H⁻'s filled level there (at the 50 or so sites where it stood out from the valence band) was on average 27% shallower in HSE06 than a measured state that grows with H but may be OH's, and 3 to 6% deeper in HISS and DD-PBE0. Five of hydrogen's harmonic wavenumbers in crystalline ZnO and In₂O₃ were 5.3% from measured ones in r²SCAN (root mean square, with the stretches' anharmonicity taken out), which just misses our bar of 5%. HSE06's gap of amorphous InGaZnO₄ is 21% under measured ones, and DD-PBE0's and HISS's are 8 to 9% over."], "members": [{"member": "In:Ga:Zn = 1:0:1, cooled at 10 K/ps", "note": "Of 28 sites.", "r²SCAN": 0.0, "HSE06": 0.0, "DD-PBE0": 0.0, "HISS": 4.0}, {"member": "In:Ga:Zn = 5:1:6, cooled at 10 K/ps", "note": "Of 28 sites.", "r²SCAN": 0.0, "HSE06": 0.0, "DD-PBE0": 0.0, "HISS": 4.0}, {"member": "In:Ga:Zn = 2:1:3, cooled at 10 K/ps", "note": "Of 28 sites.", "r²SCAN": 0.0, "HSE06": 0.0, "DD-PBE0": 4.0, "HISS": 4.0}, {"member": "In:Ga:Zn = 1:1:2, cooled at 30 K/ps", "note": "Of 32 sites.", "r²SCAN": 0.0, "HSE06": 0.0, "DD-PBE0": 22.0, "HISS": 9.0}, {"member": "In:Ga:Zn = 0:1:1, cooled at 10 K/ps", "note": "Of 32 sites.", "r²SCAN": 0.0, "HSE06": 3.0, "DD-PBE0": 94.0, "HISS": 75.0}], "agreement": {"margin": 13.0, "all methods": {"on_each_member's_sign": {"agree": 0, "disagree": 0, "too_close_to_tell": 5}, "on_each_pair's_order": {"agree": 0, "disagree": 0, "too_close_to_tell": 10}}, "HSE06 against r²SCAN": {"on_each_member's_sign": {"agree": 0, "disagree": 0, "too_close_to_tell": 5}, "on_each_pair's_order": {"agree": 0, "disagree": 0, "too_close_to_tell": 10}, "mean_difference": 0.6, "mean_absolute_difference_as_percent_of_the_mean_size": null, "mean_absolute_difference_in_changes_between_members_as_percent_of_their_mean_size": null}, "DD-PBE0 against r²SCAN": {"on_each_member's_sign": {"agree": 0, "disagree": 0, "too_close_to_tell": 5}, "on_each_pair's_order": {"agree": 0, "disagree": 0, "too_close_to_tell": 10}, "mean_difference": 24.0, "mean_absolute_difference_as_percent_of_the_mean_size": null, "mean_absolute_difference_in_changes_between_members_as_percent_of_their_mean_size": null}, "HISS against r²SCAN": {"on_each_member's_sign": {"agree": 0, "disagree": 0, "too_close_to_tell": 5}, "on_each_pair's_order": {"agree": 0, "disagree": 0, "too_close_to_tell": 10}, "mean_difference": 19.2, "mean_absolute_difference_as_percent_of_the_mean_size": null, "mean_absolute_difference_in_changes_between_members_as_percent_of_their_mean_size": null}}}, {"quantity": "the mean over sites of the level (+1/−1) from the conduction edge, in eV", "methods_and_checks": ["Plane-wave PAW DFT, in periodic amorphous cells of about 72 metal atoms that a learned potential quenched and r²SCAN relaxed. r²SCAN found the structures, and the hybrids are single points there. DD-PBE0 has 1/ε∞ of exact exchange, and HISS is a double range-separated hybrid. \"HSE06, relaxed\" is no single point, but has each structure converged again in HSE06. At each charge DFT relaxed starting structures about the site, and for a full shell that stayed there a learned potential proposed more. The lowest form at the site was taken, which needn't be the lowest in the cell. Where hops were searched, it then settled, step by step, into any lower minimum that it reaches with its electrons kept, either over less than 0.2 eV or, if that minimum is no hop away, by a way no higher than its lowest hop. Values are for the settled form unless they say otherwise. H was searched throughout one sphere, of radius 3.5 Å about an O, so its forms lie at different places. At +1 it's a hydroxyl. At −1 it was searched as H⁻ on metal, and separately as a hydroxyl beside two electrons that metals trap within 4.2 Å of the H, and a level takes the lower of those in each method unless it says otherwise. That second search mostly began by drawing two metals together as the O between them made way. It had no learned potential, hops or settling, so how fast its form arises is unknown, and charge 0 wasn't started from it. A formation energy has the Fermi level at the conduction edge, counts O from ½O₂ and H from ½H₂ at rest, and has Kumagai and Oba's correction for a charge's images. A level (q/q′) is the Fermi level at which those charges tie. Levels are counted from the same method's conduction edge in the perfect cell, with its atoms at rest, so a negative one is in the gap and a positive one in the band. A site that has no such form, as one that traps nothing, has no value. Two sites of a cell that give the same values, as where they lead to one form, count once. The methods share their sites, so they can agree on a difference that is only the sites' scatter, and the margin is only about one standard error of a difference. From each method's conduction edge, 29 levels lay on average 0.57 eV higher in r²SCAN than in the RPA with G₀W₀'s edge, and 0.40 higher in HSE06 (19 and 14% of G₀W₀'s gap). DD-PBE0's and HISS's differed from the RPA's by 2 and 5% of it (root mean squares), though their gaps are 17% wider. In a larger sample r²SCAN's offset from the RPA was about 60% greater in Ga₂O₃ than in In-rich films, and HSE06's 35% (from seven and eight levels), so both probably understate a fall in levels with Ga. Shallow forms may ionise in a larger cell, and are commonest in films with little Ga. We found no measured thermodynamic level or formation energy of this defect in an amorphous film, so those and their trends with composition are unchecked. r²SCAN and HSE06 make H a shallow donor in crystalline ZnO, In₂O₃ and β-Ga₂O₃, as H or muonium is observed to be, while DD-PBE0 and HISS put its (+1/−1) level 0.3 eV under β-Ga₂O₃'s conduction edge. In dense amorphous InGaZnO₄ each method makes the lowest H⁺ stabler than the lowest H⁻ up to the conduction edge, in all eight cells, and in HSE06 no neutral atom was stable at any of 58 sites, as measured carriers and muons imply. A hydroxyl beside two trapped electrons, which was searched after that check, is stabler than the cell's lowest H⁺ at the edge in one of them in DD-PBE0 and HISS, and in none in r²SCAN or HSE06. With no bar set, H⁻'s filled level there (at the 50 or so sites where it stood out from the valence band) was on average 27% shallower in HSE06 than a measured state that grows with H but may be OH's, and 3 to 6% deeper in HISS and DD-PBE0. Five of hydrogen's harmonic wavenumbers in crystalline ZnO and In₂O₃ were 5.3% from measured ones in r²SCAN (root mean square, with the stretches' anharmonicity taken out), which just misses our bar of 5%. HSE06's gap of amorphous InGaZnO₄ is 21% under measured ones, and DD-PBE0's and HISS's are 8 to 9% over."], "members": [{"member": "In:Ga:Zn = 1:0:1, cooled at 10 K/ps", "note": "Over 25 of 28 sites, with a standard error of about 0.05. At 15 of those 25 sites it rests on a form that is shallow in r²SCAN, with a filled level over the conduction edge or within 0.3 eV of it, and half or more of such forms ionised in a larger cell.", "r²SCAN": 1.09, "HSE06": 0.93, "DD-PBE0": 0.64, "HISS": 0.63, "HSE06, relaxed": 0.89}, {"member": "In:Ga:Zn = 5:1:6, cooled at 10 K/ps", "note": "Over 24 of 28 sites, with a standard error of about 0.04. At 17 of those 24 sites it rests on a form that is shallow in r²SCAN, with a filled level over the conduction edge or within 0.3 eV of it, and half or more of such forms ionised in a larger cell.", "r²SCAN": 0.94, "HSE06": 0.77, "DD-PBE0": 0.45, "HISS": 0.5, "HSE06, relaxed": 0.74}, {"member": "In:Ga:Zn = 2:1:3, cooled at 10 K/ps", "note": "Over 27 of 28 sites, with a standard error of about 0.04. At 12 of those 27 sites it rests on a form that is shallow in r²SCAN, with a filled level over the conduction edge or within 0.3 eV of it, and half or more of such forms ionised in a larger cell.", "r²SCAN": 0.92, "HSE06": 0.75, "DD-PBE0": 0.42, "HISS": 0.48, "HSE06, relaxed": 0.71}, {"member": "In:Ga:Zn = 1:1:2, cooled at 30 K/ps", "note": "Over 31 of 32 sites, with a standard error of about 0.05. At 14 of those 31 sites it rests on a form that is shallow in r²SCAN, with a filled level over the conduction edge or within 0.3 eV of it, and half or more of such forms ionised in a larger cell.", "r²SCAN": 0.82, "HSE06": 0.63, "DD-PBE0": 0.23, "HISS": 0.36, "HSE06, relaxed": 0.59}, {"member": "In:Ga:Zn = 0:1:1, cooled at 10 K/ps", "note": "Over 31 of 32 sites, with a standard error of about 0.03. At 1 of those 31 sites it rests on a form that is shallow in r²SCAN, with a filled level over the conduction edge or within 0.3 eV of it, and half or more of such forms ionised in a larger cell.", "r²SCAN": 0.45, "HSE06": 0.22, "DD-PBE0": -0.29, "HISS": -0.11, "HSE06, relaxed": 0.2}], "agreement": {"margin": 0.07, "all methods": {"on_each_member's_sign": {"agree": 4, "disagree": 1}, "on_each_pair's_order": {"agree": 9, "disagree": 0, "too_close_to_tell": 1}}, "HSE06 against r²SCAN": {"on_each_member's_sign": {"agree": 5, "disagree": 0}, "on_each_pair's_order": {"agree": 9, "disagree": 0, "too_close_to_tell": 1}, "mean_difference": -0.184, "mean_absolute_difference_as_percent_of_the_mean_size": 21.8, "mean_absolute_difference_in_changes_between_members_as_percent_of_their_mean_size": 11.4}, "DD-PBE0 against r²SCAN": {"on_each_member's_sign": {"agree": 4, "disagree": 1}, "on_each_pair's_order": {"agree": 9, "disagree": 0, "too_close_to_tell": 1}, "mean_difference": -0.554, "mean_absolute_difference_as_percent_of_the_mean_size": 65.6, "mean_absolute_difference_in_changes_between_members_as_percent_of_their_mean_size": 48.6}, "HISS against r²SCAN": {"on_each_member's_sign": {"agree": 4, "disagree": 1}, "on_each_pair's_order": {"agree": 9, "disagree": 0, "too_close_to_tell": 1}, "mean_difference": -0.472, "mean_absolute_difference_as_percent_of_the_mean_size": 55.9, "mean_absolute_difference_in_changes_between_members_as_percent_of_their_mean_size": 18.6}, "HSE06, relaxed against r²SCAN": {"on_each_member's_sign": {"agree": 5, "disagree": 0}, "on_each_pair's_order": {"agree": 9, "disagree": 0, "too_close_to_tell": 1}, "mean_difference": -0.218, "mean_absolute_difference_as_percent_of_the_mean_size": 25.8, "mean_absolute_difference_in_changes_between_members_as_percent_of_their_mean_size": 9.3}}}, {"quantity": "the mean over sites of the level (+1/−1) from the conduction edge once each charge has made the most downhill of its lowest few hops, if any, in eV", "methods_and_checks": ["Plane-wave PAW DFT, in periodic amorphous cells of about 72 metal atoms that a learned potential quenched and r²SCAN relaxed. r²SCAN found the structures, and the hybrids are single points there. DD-PBE0 has 1/ε∞ of exact exchange, and HISS is a double range-separated hybrid. \"HSE06, relaxed\" is no single point, but has each structure converged again in HSE06. At each charge DFT relaxed starting structures about the site, and for a full shell that stayed there a learned potential proposed more. The lowest form at the site was taken, which needn't be the lowest in the cell. Where hops were searched, it then settled, step by step, into any lower minimum that it reaches with its electrons kept, either over less than 0.2 eV or, if that minimum is no hop away, by a way no higher than its lowest hop. Values are for the settled form unless they say otherwise. H was searched throughout one sphere, of radius 3.5 Å about an O, so its forms lie at different places. At +1 it's a hydroxyl. At −1 it was searched as H⁻ on metal, and separately as a hydroxyl beside two electrons that metals trap within 4.2 Å of the H, and a level takes the lower of those in each method unless it says otherwise. That second search mostly began by drawing two metals together as the O between them made way. It had no learned potential, hops or settling, so how fast its form arises is unknown, and charge 0 wasn't started from it. A formation energy has the Fermi level at the conduction edge, counts O from ½O₂ and H from ½H₂ at rest, and has Kumagai and Oba's correction for a charge's images. A level (q/q′) is the Fermi level at which those charges tie. Levels are counted from the same method's conduction edge in the perfect cell, with its atoms at rest, so a negative one is in the gap and a positive one in the band. A site that has no such form, as one that traps nothing, has no value. Two sites of a cell that give the same values, as where they lead to one form, count once. The methods share their sites, so they can agree on a difference that is only the sites' scatter, and the margin is only about one standard error of a difference. From each method's conduction edge, 29 levels lay on average 0.57 eV higher in r²SCAN than in the RPA with G₀W₀'s edge, and 0.40 higher in HSE06 (19 and 14% of G₀W₀'s gap). DD-PBE0's and HISS's differed from the RPA's by 2 and 5% of it (root mean squares), though their gaps are 17% wider. In a larger sample r²SCAN's offset from the RPA was about 60% greater in Ga₂O₃ than in In-rich films, and HSE06's 35% (from seven and eight levels), so both probably understate a fall in levels with Ga. Shallow forms may ionise in a larger cell, and are commonest in films with little Ga. We found no measured thermodynamic level or formation energy of this defect in an amorphous film, so those and their trends with composition are unchecked. r²SCAN and HSE06 make H a shallow donor in crystalline ZnO, In₂O₃ and β-Ga₂O₃, as H or muonium is observed to be, while DD-PBE0 and HISS put its (+1/−1) level 0.3 eV under β-Ga₂O₃'s conduction edge. In dense amorphous InGaZnO₄ each method makes the lowest H⁺ stabler than the lowest H⁻ up to the conduction edge, in all eight cells, and in HSE06 no neutral atom was stable at any of 58 sites, as measured carriers and muons imply. A hydroxyl beside two trapped electrons, which was searched after that check, is stabler than the cell's lowest H⁺ at the edge in one of them in DD-PBE0 and HISS, and in none in r²SCAN or HSE06. With no bar set, H⁻'s filled level there (at the 50 or so sites where it stood out from the valence band) was on average 27% shallower in HSE06 than a measured state that grows with H but may be OH's, and 3 to 6% deeper in HISS and DD-PBE0. Five of hydrogen's harmonic wavenumbers in crystalline ZnO and In₂O₃ were 5.3% from measured ones in r²SCAN (root mean square, with the stretches' anharmonicity taken out), which just misses our bar of 5%. HSE06's gap of amorphous InGaZnO₄ is 21% under measured ones, and DD-PBE0's and HISS's are 8 to 9% over."], "members": [{"member": "In:Ga:Zn = 1:0:1, cooled at 10 K/ps", "note": "Over 25 of 28 sites, with a standard error of about 0.05. At 15 of those 25 sites it rests on a form that is shallow in r²SCAN, with a filled level over the conduction edge or within 0.3 eV of it, and half or more of such forms ionised in a larger cell.", "r²SCAN": 1.09, "HSE06": 0.93, "DD-PBE0": 0.64, "HISS": 0.63, "HSE06, relaxed": 0.89}, {"member": "In:Ga:Zn = 5:1:6, cooled at 10 K/ps", "note": "Over 24 of 28 sites, with a standard error of about 0.04. At 17 of those 24 sites it rests on a form that is shallow in r²SCAN, with a filled level over the conduction edge or within 0.3 eV of it, and half or more of such forms ionised in a larger cell.", "r²SCAN": 0.93, "HSE06": 0.77, "DD-PBE0": 0.45, "HISS": 0.48, "HSE06, relaxed": 0.73}, {"member": "In:Ga:Zn = 2:1:3, cooled at 10 K/ps", "note": "Over 27 of 28 sites, with a standard error of about 0.04. At 12 of those 27 sites it rests on a form that is shallow in r²SCAN, with a filled level over the conduction edge or within 0.3 eV of it, and half or more of such forms ionised in a larger cell.", "r²SCAN": 0.92, "HSE06": 0.76, "DD-PBE0": 0.42, "HISS": 0.48, "HSE06, relaxed": 0.72}, {"member": "In:Ga:Zn = 1:1:2, cooled at 30 K/ps", "note": "Over 31 of 32 sites, with a standard error of about 0.04. At 14 of those 31 sites it rests on a form that is shallow in r²SCAN, with a filled level over the conduction edge or within 0.3 eV of it, and half or more of such forms ionised in a larger cell.", "r²SCAN": 0.84, "HSE06": 0.65, "DD-PBE0": 0.25, "HISS": 0.38, "HSE06, relaxed": 0.61}, {"member": "In:Ga:Zn = 0:1:1, cooled at 10 K/ps", "note": "Over 31 of 32 sites, with a standard error of about 0.03. At 1 of those 31 sites it rests on a form that is shallow in r²SCAN, with a filled level over the conduction edge or within 0.3 eV of it, and half or more of such forms ionised in a larger cell.", "r²SCAN": 0.45, "HSE06": 0.21, "DD-PBE0": -0.29, "HISS": -0.11, "HSE06, relaxed": 0.2}], "agreement": {"margin": 0.07, "all methods": {"on_each_member's_sign": {"agree": 4, "disagree": 1}, "on_each_pair's_order": {"agree": 9, "disagree": 0, "too_close_to_tell": 1}}, "HSE06 against r²SCAN": {"on_each_member's_sign": {"agree": 5, "disagree": 0}, "on_each_pair's_order": {"agree": 9, "disagree": 0, "too_close_to_tell": 1}, "mean_difference": -0.182, "mean_absolute_difference_as_percent_of_the_mean_size": 21.5, "mean_absolute_difference_in_changes_between_members_as_percent_of_their_mean_size": 13.9}, "DD-PBE0 against r²SCAN": {"on_each_member's_sign": {"agree": 4, "disagree": 1}, "on_each_pair's_order": {"agree": 9, "disagree": 0, "too_close_to_tell": 1}, "mean_difference": -0.552, "mean_absolute_difference_as_percent_of_the_mean_size": 65.2, "mean_absolute_difference_in_changes_between_members_as_percent_of_their_mean_size": 50.4}, "HISS against r²SCAN": {"on_each_member's_sign": {"agree": 4, "disagree": 1}, "on_each_pair's_order": {"agree": 9, "disagree": 0, "too_close_to_tell": 1}, "mean_difference": -0.474, "mean_absolute_difference_as_percent_of_the_mean_size": 56.0, "mean_absolute_difference_in_changes_between_members_as_percent_of_their_mean_size": 18.2}, "HSE06, relaxed against r²SCAN": {"on_each_member's_sign": {"agree": 5, "disagree": 0}, "on_each_pair's_order": {"agree": 9, "disagree": 0, "too_close_to_tell": 1}, "mean_difference": -0.216, "mean_absolute_difference_as_percent_of_the_mean_size": 25.5, "mean_absolute_difference_in_changes_between_members_as_percent_of_their_mean_size": 9.5}}}, {"quantity": "the mean over sites of the formation energy at charge +1, in eV", "methods_and_checks": ["Plane-wave PAW DFT, in periodic amorphous cells of about 72 metal atoms that a learned potential quenched and r²SCAN relaxed. r²SCAN found the structures, and the hybrids are single points there. DD-PBE0 has 1/ε∞ of exact exchange, and HISS is a double range-separated hybrid. \"HSE06, relaxed\" is no single point, but has each structure converged again in HSE06. At each charge DFT relaxed starting structures about the site, and for a full shell that stayed there a learned potential proposed more. The lowest form at the site was taken, which needn't be the lowest in the cell. Where hops were searched, it then settled, step by step, into any lower minimum that it reaches with its electrons kept, either over less than 0.2 eV or, if that minimum is no hop away, by a way no higher than its lowest hop. Values are for the settled form unless they say otherwise. H was searched throughout one sphere, of radius 3.5 Å about an O, so its forms lie at different places. At +1 it's a hydroxyl. At −1 it was searched as H⁻ on metal, and separately as a hydroxyl beside two electrons that metals trap within 4.2 Å of the H, and a level takes the lower of those in each method unless it says otherwise. That second search mostly began by drawing two metals together as the O between them made way. It had no learned potential, hops or settling, so how fast its form arises is unknown, and charge 0 wasn't started from it. A formation energy has the Fermi level at the conduction edge, counts O from ½O₂ and H from ½H₂ at rest, and has Kumagai and Oba's correction for a charge's images. A level (q/q′) is the Fermi level at which those charges tie. Levels are counted from the same method's conduction edge in the perfect cell, with its atoms at rest, so a negative one is in the gap and a positive one in the band. A site that has no such form, as one that traps nothing, has no value. Two sites of a cell that give the same values, as where they lead to one form, count once. The methods share their sites, so they can agree on a difference that is only the sites' scatter, and the margin is only about one standard error of a difference. From each method's conduction edge, 29 levels lay on average 0.57 eV higher in r²SCAN than in the RPA with G₀W₀'s edge, and 0.40 higher in HSE06 (19 and 14% of G₀W₀'s gap). DD-PBE0's and HISS's differed from the RPA's by 2 and 5% of it (root mean squares), though their gaps are 17% wider. In a larger sample r²SCAN's offset from the RPA was about 60% greater in Ga₂O₃ than in In-rich films, and HSE06's 35% (from seven and eight levels), so both probably understate a fall in levels with Ga. Shallow forms may ionise in a larger cell, and are commonest in films with little Ga. We found no measured thermodynamic level or formation energy of this defect in an amorphous film, so those and their trends with composition are unchecked. r²SCAN and HSE06 make H a shallow donor in crystalline ZnO, In₂O₃ and β-Ga₂O₃, as H or muonium is observed to be, while DD-PBE0 and HISS put its (+1/−1) level 0.3 eV under β-Ga₂O₃'s conduction edge. In dense amorphous InGaZnO₄ each method makes the lowest H⁺ stabler than the lowest H⁻ up to the conduction edge, in all eight cells, and in HSE06 no neutral atom was stable at any of 58 sites, as measured carriers and muons imply. A hydroxyl beside two trapped electrons, which was searched after that check, is stabler than the cell's lowest H⁺ at the edge in one of them in DD-PBE0 and HISS, and in none in r²SCAN or HSE06. With no bar set, H⁻'s filled level there (at the 50 or so sites where it stood out from the valence band) was on average 27% shallower in HSE06 than a measured state that grows with H but may be OH's, and 3 to 6% deeper in HISS and DD-PBE0. Five of hydrogen's harmonic wavenumbers in crystalline ZnO and In₂O₃ were 5.3% from measured ones in r²SCAN (root mean square, with the stretches' anharmonicity taken out), which just misses our bar of 5%. HSE06's gap of amorphous InGaZnO₄ is 21% under measured ones, and DD-PBE0's and HISS's are 8 to 9% over."], "members": [{"member": "In:Ga:Zn = 1:0:1, cooled at 10 K/ps", "note": "Over 26 of 28 sites, with a standard error of about 0.04.", "r²SCAN": -1.2, "HSE06": -1.07, "DD-PBE0": -0.78, "HISS": -0.74, "HSE06, relaxed": -1.03}, {"member": "In:Ga:Zn = 5:1:6, cooled at 10 K/ps", "note": "Over 27 of 28 sites, with a standard error of about 0.04.", "r²SCAN": -1.1, "HSE06": -0.94, "DD-PBE0": -0.62, "HISS": -0.62, "HSE06, relaxed": -0.9}, {"member": "In:Ga:Zn = 2:1:3, cooled at 10 K/ps", "note": "Over 28 of 28 sites, with a standard error of about 0.04.", "r²SCAN": -0.98, "HSE06": -0.84, "DD-PBE0": -0.5, "HISS": -0.54, "HSE06, relaxed": -0.8}, {"member": "In:Ga:Zn = 1:1:2, cooled at 30 K/ps", "note": "Over 32 of 32 sites, with a standard error of about 0.04.", "r²SCAN": -0.93, "HSE06": -0.74, "DD-PBE0": -0.34, "HISS": -0.42, "HSE06, relaxed": -0.71}, {"member": "In:Ga:Zn = 0:1:1, cooled at 10 K/ps", "note": "Over 31 of 32 sites, with a standard error of about 0.04.", "r²SCAN": -0.35, "HSE06": -0.1, "DD-PBE0": 0.4, "HISS": 0.23, "HSE06, relaxed": -0.08}], "agreement": {"margin": 0.06, "all methods": {"on_each_member's_sign": {"agree": 4, "disagree": 1}, "on_each_pair's_order": {"agree": 9, "disagree": 0, "too_close_to_tell": 1}}, "HSE06 against r²SCAN": {"on_each_member's_sign": {"agree": 5, "disagree": 0}, "on_each_pair's_order": {"agree": 9, "disagree": 0, "too_close_to_tell": 1}, "mean_difference": 0.174, "mean_absolute_difference_as_percent_of_the_mean_size": 19.1, "mean_absolute_difference_in_changes_between_members_as_percent_of_their_mean_size": 15.5}, "DD-PBE0 against r²SCAN": {"on_each_member's_sign": {"agree": 4, "disagree": 1}, "on_each_pair's_order": {"agree": 9, "disagree": 0, "too_close_to_tell": 1}, "mean_difference": 0.544, "mean_absolute_difference_as_percent_of_the_mean_size": 59.6, "mean_absolute_difference_in_changes_between_members_as_percent_of_their_mean_size": 41.2}, "HISS against r²SCAN": {"on_each_member's_sign": {"agree": 4, "disagree": 1}, "on_each_pair's_order": {"agree": 9, "disagree": 0, "too_close_to_tell": 1}, "mean_difference": 0.494, "mean_absolute_difference_as_percent_of_the_mean_size": 54.2, "mean_absolute_difference_in_changes_between_members_as_percent_of_their_mean_size": 17.6}, "HSE06, relaxed against r²SCAN": {"on_each_member's_sign": {"agree": 5, "disagree": 0}, "on_each_pair's_order": {"agree": 9, "disagree": 0, "too_close_to_tell": 1}, "mean_difference": 0.208, "mean_absolute_difference_as_percent_of_the_mean_size": 22.8, "mean_absolute_difference_in_changes_between_members_as_percent_of_their_mean_size": 12.8}}}, {"quantity": "the mean over sites of the formation energy at charge −1, in eV", "methods_and_checks": ["Plane-wave PAW DFT, in periodic amorphous cells of about 72 metal atoms that a learned potential quenched and r²SCAN relaxed. r²SCAN found the structures, and the hybrids are single points there. DD-PBE0 has 1/ε∞ of exact exchange, and HISS is a double range-separated hybrid. \"HSE06, relaxed\" is no single point, but has each structure converged again in HSE06. At each charge DFT relaxed starting structures about the site, and for a full shell that stayed there a learned potential proposed more. The lowest form at the site was taken, which needn't be the lowest in the cell. Where hops were searched, it then settled, step by step, into any lower minimum that it reaches with its electrons kept, either over less than 0.2 eV or, if that minimum is no hop away, by a way no higher than its lowest hop. Values are for the settled form unless they say otherwise. H was searched throughout one sphere, of radius 3.5 Å about an O, so its forms lie at different places. At +1 it's a hydroxyl. At −1 it was searched as H⁻ on metal, and separately as a hydroxyl beside two electrons that metals trap within 4.2 Å of the H, and a level takes the lower of those in each method unless it says otherwise. That second search mostly began by drawing two metals together as the O between them made way. It had no learned potential, hops or settling, so how fast its form arises is unknown, and charge 0 wasn't started from it. A formation energy has the Fermi level at the conduction edge, counts O from ½O₂ and H from ½H₂ at rest, and has Kumagai and Oba's correction for a charge's images. A level (q/q′) is the Fermi level at which those charges tie. Levels are counted from the same method's conduction edge in the perfect cell, with its atoms at rest, so a negative one is in the gap and a positive one in the band. A site that has no such form, as one that traps nothing, has no value. Two sites of a cell that give the same values, as where they lead to one form, count once. The methods share their sites, so they can agree on a difference that is only the sites' scatter, and the margin is only about one standard error of a difference. From each method's conduction edge, 29 levels lay on average 0.57 eV higher in r²SCAN than in the RPA with G₀W₀'s edge, and 0.40 higher in HSE06 (19 and 14% of G₀W₀'s gap). DD-PBE0's and HISS's differed from the RPA's by 2 and 5% of it (root mean squares), though their gaps are 17% wider. In a larger sample r²SCAN's offset from the RPA was about 60% greater in Ga₂O₃ than in In-rich films, and HSE06's 35% (from seven and eight levels), so both probably understate a fall in levels with Ga. Shallow forms may ionise in a larger cell, and are commonest in films with little Ga. We found no measured thermodynamic level or formation energy of this defect in an amorphous film, so those and their trends with composition are unchecked. r²SCAN and HSE06 make H a shallow donor in crystalline ZnO, In₂O₃ and β-Ga₂O₃, as H or muonium is observed to be, while DD-PBE0 and HISS put its (+1/−1) level 0.3 eV under β-Ga₂O₃'s conduction edge. In dense amorphous InGaZnO₄ each method makes the lowest H⁺ stabler than the lowest H⁻ up to the conduction edge, in all eight cells, and in HSE06 no neutral atom was stable at any of 58 sites, as measured carriers and muons imply. A hydroxyl beside two trapped electrons, which was searched after that check, is stabler than the cell's lowest H⁺ at the edge in one of them in DD-PBE0 and HISS, and in none in r²SCAN or HSE06. With no bar set, H⁻'s filled level there (at the 50 or so sites where it stood out from the valence band) was on average 27% shallower in HSE06 than a measured state that grows with H but may be OH's, and 3 to 6% deeper in HISS and DD-PBE0. Five of hydrogen's harmonic wavenumbers in crystalline ZnO and In₂O₃ were 5.3% from measured ones in r²SCAN (root mean square, with the stretches' anharmonicity taken out), which just misses our bar of 5%. HSE06's gap of amorphous InGaZnO₄ is 21% under measured ones, and DD-PBE0's and HISS's are 8 to 9% over."], "members": [{"member": "In:Ga:Zn = 1:0:1, cooled at 10 K/ps", "note": "Over 26 of 28 sites, with a standard error of about 0.10. At 16 of those 26 sites it rests on a form that is shallow in r²SCAN, with a filled level over the conduction edge or within 0.3 eV of it, and half or more of such forms ionised in a larger cell.", "r²SCAN": 0.93, "HSE06": 0.76, "DD-PBE0": 0.46, "HISS": 0.49, "HSE06, relaxed": 0.71}, {"member": "In:Ga:Zn = 5:1:6, cooled at 10 K/ps", "note": "Over 25 of 28 sites, with a standard error of about 0.09. At 18 of those 25 sites it rests on a form that is shallow in r²SCAN, with a filled level over the conduction edge or within 0.3 eV of it, and half or more of such forms ionised in a larger cell.", "r²SCAN": 0.77, "HSE06": 0.61, "DD-PBE0": 0.29, "HISS": 0.38, "HSE06, relaxed": 0.57}, {"member": "In:Ga:Zn = 2:1:3, cooled at 10 K/ps", "note": "Over 27 of 28 sites, with a standard error of about 0.08. At 12 of those 27 sites it rests on a form that is shallow in r²SCAN, with a filled level over the conduction edge or within 0.3 eV of it, and half or more of such forms ionised in a larger cell.", "r²SCAN": 0.87, "HSE06": 0.67, "DD-PBE0": 0.34, "HISS": 0.43, "HSE06, relaxed": 0.63}, {"member": "In:Ga:Zn = 1:1:2, cooled at 30 K/ps", "note": "Over 31 of 32 sites, with a standard error of about 0.07. At 14 of those 31 sites it rests on a form that is shallow in r²SCAN, with a filled level over the conduction edge or within 0.3 eV of it, and half or more of such forms ionised in a larger cell.", "r²SCAN": 0.71, "HSE06": 0.52, "DD-PBE0": 0.13, "HISS": 0.31, "HSE06, relaxed": 0.48}, {"member": "In:Ga:Zn = 0:1:1, cooled at 10 K/ps", "note": "Over 31 of 32 sites, with a standard error of about 0.06. At 1 of those 31 sites it rests on a form that is shallow in r²SCAN, with a filled level over the conduction edge or within 0.3 eV of it, and half or more of such forms ionised in a larger cell.", "r²SCAN": 0.54, "HSE06": 0.33, "DD-PBE0": -0.19, "HISS": 0.0, "HSE06, relaxed": 0.31}], "agreement": {"margin": 0.14, "all methods": {"on_each_member's_sign": {"agree": 3, "disagree": 1, "too_close_to_tell": 1}, "on_each_pair's_order": {"agree": 5, "disagree": 0, "too_close_to_tell": 5}}, "HSE06 against r²SCAN": {"on_each_member's_sign": {"agree": 5, "disagree": 0}, "on_each_pair's_order": {"agree": 7, "disagree": 0, "too_close_to_tell": 3}, "mean_difference": -0.186, "mean_absolute_difference_as_percent_of_the_mean_size": 24.3, "mean_absolute_difference_in_changes_between_members_as_percent_of_their_mean_size": 13.8}, "DD-PBE0 against r²SCAN": {"on_each_member's_sign": {"agree": 3, "disagree": 1, "too_close_to_tell": 1}, "on_each_pair's_order": {"agree": 7, "disagree": 0, "too_close_to_tell": 3}, "mean_difference": -0.558, "mean_absolute_difference_as_percent_of_the_mean_size": 73.0, "mean_absolute_difference_in_changes_between_members_as_percent_of_their_mean_size": 66.0}, "HISS against r²SCAN": {"on_each_member's_sign": {"agree": 4, "disagree": 0, "too_close_to_tell": 1}, "on_each_pair's_order": {"agree": 5, "disagree": 0, "too_close_to_tell": 5}, "mean_difference": -0.442, "mean_absolute_difference_as_percent_of_the_mean_size": 57.9, "mean_absolute_difference_in_changes_between_members_as_percent_of_their_mean_size": 36.2}, "HSE06, relaxed against r²SCAN": {"on_each_member's_sign": {"agree": 5, "disagree": 0}, "on_each_pair's_order": {"agree": 6, "disagree": 0, "too_close_to_tell": 4}, "mean_difference": -0.224, "mean_absolute_difference_as_percent_of_the_mean_size": 29.3, "mean_absolute_difference_in_changes_between_members_as_percent_of_their_mean_size": 9.6}}}, {"quantity": "the mean over sites of the highest filled Kohn–Sham level with over 8% on H, where that is near or over the valence edge, at charge −1, from the conduction edge, in eV", "methods_and_checks": ["Plane-wave PAW DFT, in periodic amorphous cells of about 72 metal atoms that a learned potential quenched and r²SCAN relaxed. r²SCAN found the structures, and the hybrids are single points there. DD-PBE0 has 1/ε∞ of exact exchange, and HISS is a double range-separated hybrid. \"HSE06, relaxed\" is no single point, but has each structure converged again in HSE06. At each charge DFT relaxed starting structures about the site, and for a full shell that stayed there a learned potential proposed more. The lowest form at the site was taken, which needn't be the lowest in the cell. Where hops were searched, it then settled, step by step, into any lower minimum that it reaches with its electrons kept, either over less than 0.2 eV or, if that minimum is no hop away, by a way no higher than its lowest hop. Values are for the settled form unless they say otherwise. H was searched throughout one sphere, of radius 3.5 Å about an O, so its forms lie at different places. At +1 it's a hydroxyl. At −1 it was searched as H⁻ on metal, and separately as a hydroxyl beside two electrons that metals trap within 4.2 Å of the H, and a level takes the lower of those in each method unless it says otherwise. That second search mostly began by drawing two metals together as the O between them made way. It had no learned potential, hops or settling, so how fast its form arises is unknown, and charge 0 wasn't started from it. A formation energy has the Fermi level at the conduction edge, counts O from ½O₂ and H from ½H₂ at rest, and has Kumagai and Oba's correction for a charge's images. A level (q/q′) is the Fermi level at which those charges tie. Levels are counted from the same method's conduction edge in the perfect cell, with its atoms at rest, so a negative one is in the gap and a positive one in the band. A site that has no such form, as one that traps nothing, has no value. Two sites of a cell that give the same values, as where they lead to one form, count once. The methods share their sites, so they can agree on a difference that is only the sites' scatter, and the margin is only about one standard error of a difference. From each method's conduction edge, 29 levels lay on average 0.57 eV higher in r²SCAN than in the RPA with G₀W₀'s edge, and 0.40 higher in HSE06 (19 and 14% of G₀W₀'s gap). DD-PBE0's and HISS's differed from the RPA's by 2 and 5% of it (root mean squares), though their gaps are 17% wider. In a larger sample r²SCAN's offset from the RPA was about 60% greater in Ga₂O₃ than in In-rich films, and HSE06's 35% (from seven and eight levels), so both probably understate a fall in levels with Ga. Shallow forms may ionise in a larger cell, and are commonest in films with little Ga. We found no measured thermodynamic level or formation energy of this defect in an amorphous film, so those and their trends with composition are unchecked. r²SCAN and HSE06 make H a shallow donor in crystalline ZnO, In₂O₃ and β-Ga₂O₃, as H or muonium is observed to be, while DD-PBE0 and HISS put its (+1/−1) level 0.3 eV under β-Ga₂O₃'s conduction edge. In dense amorphous InGaZnO₄ each method makes the lowest H⁺ stabler than the lowest H⁻ up to the conduction edge, in all eight cells, and in HSE06 no neutral atom was stable at any of 58 sites, as measured carriers and muons imply. A hydroxyl beside two trapped electrons, which was searched after that check, is stabler than the cell's lowest H⁺ at the edge in one of them in DD-PBE0 and HISS, and in none in r²SCAN or HSE06. With no bar set, H⁻'s filled level there (at the 50 or so sites where it stood out from the valence band) was on average 27% shallower in HSE06 than a measured state that grows with H but may be OH's, and 3 to 6% deeper in HISS and DD-PBE0. Five of hydrogen's harmonic wavenumbers in crystalline ZnO and In₂O₃ were 5.3% from measured ones in r²SCAN (root mean square, with the stretches' anharmonicity taken out), which just misses our bar of 5%. HSE06's gap of amorphous InGaZnO₄ is 21% under measured ones, and DD-PBE0's and HISS's are 8 to 9% over."], "members": [{"member": "In:Ga:Zn = 1:0:1, cooled at 10 K/ps", "note": "Over 19 of 28 sites, with a standard error of about 0.04. It leaves out any site whose level is buried in the valence band in one of these methods, and so may be too shallow. At 1 of those 19 sites it rests on a form that is shallow in r²SCAN, with a filled level over the conduction edge or within 0.3 eV of it, and half or more of such forms ionised in a larger cell.", "r²SCAN": -0.63, "HSE06": -1.52, "DD-PBE0": -2.18, "HISS": -2.3, "HSE06, relaxed": -1.58}, {"member": "In:Ga:Zn = 5:1:6, cooled at 10 K/ps", "note": "Over 21 of 28 sites, with a standard error of about 0.03. It leaves out any site whose level is buried in the valence band in one of these methods, and so may be too shallow.", "r²SCAN": -0.78, "HSE06": -1.71, "DD-PBE0": -2.44, "HISS": -2.5, "HSE06, relaxed": -1.76}, {"member": "In:Ga:Zn = 2:1:3, cooled at 10 K/ps", "note": "Over 21 of 28 sites, with a standard error of about 0.05. It leaves out any site whose level is buried in the valence band in one of these methods, and so may be too shallow.", "HSE06": -1.77, "DD-PBE0": -2.54, "HISS": -2.57, "HSE06, relaxed": -1.81}, {"member": "In:Ga:Zn = 1:1:2, cooled at 30 K/ps", "note": "Over 26 of 32 sites, with a standard error of about 0.05. It leaves out any site whose level is buried in the valence band in one of these methods, and so may be too shallow.", "HSE06": -1.99, "DD-PBE0": -2.95, "HISS": -2.79, "HSE06, relaxed": -2.03}, {"member": "In:Ga:Zn = 0:1:1, cooled at 10 K/ps", "note": "Over 26 of 32 sites, with a standard error of about 0.05. It leaves out any site whose level is buried in the valence band in one of these methods, and so may be too shallow.", "HSE06": -2.42, "DD-PBE0": -3.64, "HISS": -3.24, "HSE06, relaxed": -2.44}], "agreement": {"margin": 0.07, "all methods": {"on_each_member's_sign": {"agree": 5, "disagree": 0}, "on_each_pair's_order": {"agree": 9, "disagree": 0, "too_close_to_tell": 1}}, "DD-PBE0 against HSE06": {"on_each_member's_sign": {"agree": 5, "disagree": 0}, "on_each_pair's_order": {"agree": 9, "disagree": 0, "too_close_to_tell": 1}, "mean_difference": -0.868, "mean_absolute_difference_as_percent_of_the_mean_size": 46.1, "mean_absolute_difference_in_changes_between_members_as_percent_of_their_mean_size": 64.9}, "HISS against HSE06": {"on_each_member's_sign": {"agree": 5, "disagree": 0}, "on_each_pair's_order": {"agree": 9, "disagree": 0, "too_close_to_tell": 1}, "mean_difference": -0.798, "mean_absolute_difference_as_percent_of_the_mean_size": 42.4, "mean_absolute_difference_in_changes_between_members_as_percent_of_their_mean_size": 4.3}, "HSE06, relaxed against HSE06": {"on_each_member's_sign": {"agree": 5, "disagree": 0}, "on_each_pair's_order": {"agree": 9, "disagree": 0, "too_close_to_tell": 1}, "mean_difference": -0.042, "mean_absolute_difference_as_percent_of_the_mean_size": 2.2, "mean_absolute_difference_in_changes_between_members_as_percent_of_their_mean_size": 4.3}, "r²SCAN against HSE06": {"on_each_member's_sign": {"agree": 2, "disagree": 0}, "on_each_pair's_order": {"agree": 1, "disagree": 0}, "mean_difference": 0.91, "mean_absolute_difference_as_percent_of_the_mean_size": 56.3, "mean_absolute_difference_in_changes_between_members_as_percent_of_their_mean_size": 21.1}}}, {"quantity": "the mean over sites of the trapped electrons' Kohn–Sham level, where it's the highest filled one, at charge −1, from the conduction edge, in eV", "methods_and_checks": ["Plane-wave PAW DFT, in periodic amorphous cells of about 72 metal atoms that a learned potential quenched and r²SCAN relaxed. r²SCAN found the structures, and the hybrids are single points there. DD-PBE0 has 1/ε∞ of exact exchange, and HISS is a double range-separated hybrid. \"HSE06, relaxed\" is no single point, but has each structure converged again in HSE06. At each charge DFT relaxed starting structures about the site, and for a full shell that stayed there a learned potential proposed more. The lowest form at the site was taken, which needn't be the lowest in the cell. Where hops were searched, it then settled, step by step, into any lower minimum that it reaches with its electrons kept, either over less than 0.2 eV or, if that minimum is no hop away, by a way no higher than its lowest hop. Values are for the settled form unless they say otherwise. H was searched throughout one sphere, of radius 3.5 Å about an O, so its forms lie at different places. At +1 it's a hydroxyl. At −1 it was searched as H⁻ on metal, and separately as a hydroxyl beside two electrons that metals trap within 4.2 Å of the H, and a level takes the lower of those in each method unless it says otherwise. That second search mostly began by drawing two metals together as the O between them made way. It had no learned potential, hops or settling, so how fast its form arises is unknown, and charge 0 wasn't started from it. A formation energy has the Fermi level at the conduction edge, counts O from ½O₂ and H from ½H₂ at rest, and has Kumagai and Oba's correction for a charge's images. A level (q/q′) is the Fermi level at which those charges tie. Levels are counted from the same method's conduction edge in the perfect cell, with its atoms at rest, so a negative one is in the gap and a positive one in the band. A site that has no such form, as one that traps nothing, has no value. Two sites of a cell that give the same values, as where they lead to one form, count once. The methods share their sites, so they can agree on a difference that is only the sites' scatter, and the margin is only about one standard error of a difference. From each method's conduction edge, 29 levels lay on average 0.57 eV higher in r²SCAN than in the RPA with G₀W₀'s edge, and 0.40 higher in HSE06 (19 and 14% of G₀W₀'s gap). DD-PBE0's and HISS's differed from the RPA's by 2 and 5% of it (root mean squares), though their gaps are 17% wider. In a larger sample r²SCAN's offset from the RPA was about 60% greater in Ga₂O₃ than in In-rich films, and HSE06's 35% (from seven and eight levels), so both probably understate a fall in levels with Ga. Shallow forms may ionise in a larger cell, and are commonest in films with little Ga. We found no measured thermodynamic level or formation energy of this defect in an amorphous film, so those and their trends with composition are unchecked. r²SCAN and HSE06 make H a shallow donor in crystalline ZnO, In₂O₃ and β-Ga₂O₃, as H or muonium is observed to be, while DD-PBE0 and HISS put its (+1/−1) level 0.3 eV under β-Ga₂O₃'s conduction edge. In dense amorphous InGaZnO₄ each method makes the lowest H⁺ stabler than the lowest H⁻ up to the conduction edge, in all eight cells, and in HSE06 no neutral atom was stable at any of 58 sites, as measured carriers and muons imply. A hydroxyl beside two trapped electrons, which was searched after that check, is stabler than the cell's lowest H⁺ at the edge in one of them in DD-PBE0 and HISS, and in none in r²SCAN or HSE06. With no bar set, H⁻'s filled level there (at the 50 or so sites where it stood out from the valence band) was on average 27% shallower in HSE06 than a measured state that grows with H but may be OH's, and 3 to 6% deeper in HISS and DD-PBE0. Five of hydrogen's harmonic wavenumbers in crystalline ZnO and In₂O₃ were 5.3% from measured ones in r²SCAN (root mean square, with the stretches' anharmonicity taken out), which just misses our bar of 5%. HSE06's gap of amorphous InGaZnO₄ is 21% under measured ones, and DD-PBE0's and HISS's are 8 to 9% over."], "members": [{"member": "In:Ga:Zn = 1:0:1, cooled at 10 K/ps", "note": "Over 26 of 28 sites, with a standard error of about 0.07. It leaves out any site whose level is buried in the valence band in one of these methods, and so may be too shallow. At 18 of those 26 sites it rests on a form that is shallow in r²SCAN, with a filled level over the conduction edge or within 0.3 eV of it, and half or more of such forms ionised in a larger cell.", "r²SCAN": -0.1, "HSE06": -0.61, "DD-PBE0": -1.24, "HISS": -1.07, "HSE06, relaxed": -0.72}, {"member": "In:Ga:Zn = 5:1:6, cooled at 10 K/ps", "note": "Over 25 of 28 sites, with a standard error of about 0.07. It leaves out any site whose level is buried in the valence band in one of these methods, and so may be too shallow. At 19 of those 25 sites it rests on a form that is shallow in r²SCAN, with a filled level over the conduction edge or within 0.3 eV of it, and half or more of such forms ionised in a larger cell.", "r²SCAN": -0.13, "HSE06": -0.68, "DD-PBE0": -1.37, "HISS": -1.15, "HSE06, relaxed": -0.8}, {"member": "In:Ga:Zn = 2:1:3, cooled at 10 K/ps", "note": "Over 27 of 28 sites, with a standard error of about 0.08. It leaves out any site whose level is buried in the valence band in one of these methods, and so may be too shallow. At 14 of those 27 sites it rests on a form that is shallow in r²SCAN, with a filled level over the conduction edge or within 0.3 eV of it, and half or more of such forms ionised in a larger cell.", "r²SCAN": -0.22, "HSE06": -0.78, "DD-PBE0": -1.5, "HISS": -1.27, "HSE06, relaxed": -0.92}, {"member": "In:Ga:Zn = 1:1:2, cooled at 30 K/ps", "note": "Over 31 of 32 sites, with a standard error of about 0.07. It leaves out any site whose level is buried in the valence band in one of these methods, and so may be too shallow. At 17 of those 31 sites it rests on a form that is shallow in r²SCAN, with a filled level over the conduction edge or within 0.3 eV of it, and half or more of such forms ionised in a larger cell.", "r²SCAN": -0.25, "HSE06": -0.82, "DD-PBE0": -1.67, "HISS": -1.27, "HSE06, relaxed": -0.93}, {"member": "In:Ga:Zn = 0:1:1, cooled at 10 K/ps", "note": "Over 30 of 32 sites, with a standard error of about 0.06. It leaves out any site whose level is buried in the valence band in one of these methods, and so may be too shallow. At 1 of those 30 sites it rests on a form that is shallow in r²SCAN, with a filled level over the conduction edge or within 0.3 eV of it, and half or more of such forms ionised in a larger cell.", "r²SCAN": -0.92, "HSE06": -1.68, "DD-PBE0": -2.79, "HISS": -2.29, "HSE06, relaxed": -1.68}], "agreement": {"margin": 0.12, "all methods": {"on_each_member's_sign": {"agree": 4, "disagree": 0, "too_close_to_tell": 1}, "on_each_pair's_order": {"agree": 5, "disagree": 0, "too_close_to_tell": 5}}, "HSE06 against r²SCAN": {"on_each_member's_sign": {"agree": 4, "disagree": 0, "too_close_to_tell": 1}, "on_each_pair's_order": {"agree": 5, "disagree": 0, "too_close_to_tell": 5}, "mean_difference": -0.59, "mean_absolute_difference_as_percent_of_the_mean_size": 182.1, "mean_absolute_difference_in_changes_between_members_as_percent_of_their_mean_size": 29.5}, "DD-PBE0 against r²SCAN": {"on_each_member's_sign": {"agree": 4, "disagree": 0, "too_close_to_tell": 1}, "on_each_pair's_order": {"agree": 5, "disagree": 0, "too_close_to_tell": 5}, "mean_difference": -1.39, "mean_absolute_difference_as_percent_of_the_mean_size": 429.0, "mean_absolute_difference_in_changes_between_members_as_percent_of_their_mean_size": 93.2}, "HISS against r²SCAN": {"on_each_member's_sign": {"agree": 4, "disagree": 0, "too_close_to_tell": 1}, "on_each_pair's_order": {"agree": 5, "disagree": 0, "too_close_to_tell": 5}, "mean_difference": -1.09, "mean_absolute_difference_as_percent_of_the_mean_size": 335.2, "mean_absolute_difference_in_changes_between_members_as_percent_of_their_mean_size": 47.2}, "HSE06, relaxed against r²SCAN": {"on_each_member's_sign": {"agree": 4, "disagree": 0, "too_close_to_tell": 1}, "on_each_pair's_order": {"agree": 5, "disagree": 0, "too_close_to_tell": 5}, "mean_difference": -0.686, "mean_absolute_difference_as_percent_of_the_mean_size": 211.7, "mean_absolute_difference_in_changes_between_members_as_percent_of_their_mean_size": 17.6}}}, {"quantity": "the mean over sites of the level (+1/−1) from the conduction edge with H⁻ alone at −1, in eV", "methods_and_checks": ["Plane-wave PAW DFT, in periodic amorphous cells of about 72 metal atoms that a learned potential quenched and r²SCAN relaxed. r²SCAN found the structures, and the hybrids are single points there. DD-PBE0 has 1/ε∞ of exact exchange, and HISS is a double range-separated hybrid. \"HSE06, relaxed\" is no single point, but has each structure converged again in HSE06. At each charge DFT relaxed starting structures about the site, and for a full shell that stayed there a learned potential proposed more. The lowest form at the site was taken, which needn't be the lowest in the cell. Where hops were searched, it then settled, step by step, into any lower minimum that it reaches with its electrons kept, either over less than 0.2 eV or, if that minimum is no hop away, by a way no higher than its lowest hop. Values are for the settled form unless they say otherwise. H was searched throughout one sphere, of radius 3.5 Å about an O, so its forms lie at different places. At +1 it's a hydroxyl. At −1 it was searched as H⁻ on metal, and separately as a hydroxyl beside two electrons that metals trap within 4.2 Å of the H, and a level takes the lower of those in each method unless it says otherwise. That second search mostly began by drawing two metals together as the O between them made way. It had no learned potential, hops or settling, so how fast its form arises is unknown, and charge 0 wasn't started from it. A formation energy has the Fermi level at the conduction edge, counts O from ½O₂ and H from ½H₂ at rest, and has Kumagai and Oba's correction for a charge's images. A level (q/q′) is the Fermi level at which those charges tie. Levels are counted from the same method's conduction edge in the perfect cell, with its atoms at rest, so a negative one is in the gap and a positive one in the band. A site that has no such form, as one that traps nothing, has no value. Two sites of a cell that give the same values, as where they lead to one form, count once. The methods share their sites, so they can agree on a difference that is only the sites' scatter, and the margin is only about one standard error of a difference. From each method's conduction edge, 29 levels lay on average 0.57 eV higher in r²SCAN than in the RPA with G₀W₀'s edge, and 0.40 higher in HSE06 (19 and 14% of G₀W₀'s gap). DD-PBE0's and HISS's differed from the RPA's by 2 and 5% of it (root mean squares), though their gaps are 17% wider. In a larger sample r²SCAN's offset from the RPA was about 60% greater in Ga₂O₃ than in In-rich films, and HSE06's 35% (from seven and eight levels), so both probably understate a fall in levels with Ga. Shallow forms may ionise in a larger cell, and are commonest in films with little Ga. We found no measured thermodynamic level or formation energy of this defect in an amorphous film, so those and their trends with composition are unchecked. r²SCAN and HSE06 make H a shallow donor in crystalline ZnO, In₂O₃ and β-Ga₂O₃, as H or muonium is observed to be, while DD-PBE0 and HISS put its (+1/−1) level 0.3 eV under β-Ga₂O₃'s conduction edge. In dense amorphous InGaZnO₄ each method makes the lowest H⁺ stabler than the lowest H⁻ up to the conduction edge, in all eight cells, and in HSE06 no neutral atom was stable at any of 58 sites, as measured carriers and muons imply. A hydroxyl beside two trapped electrons, which was searched after that check, is stabler than the cell's lowest H⁺ at the edge in one of them in DD-PBE0 and HISS, and in none in r²SCAN or HSE06. With no bar set, H⁻'s filled level there (at the 50 or so sites where it stood out from the valence band) was on average 27% shallower in HSE06 than a measured state that grows with H but may be OH's, and 3 to 6% deeper in HISS and DD-PBE0. Five of hydrogen's harmonic wavenumbers in crystalline ZnO and In₂O₃ were 5.3% from measured ones in r²SCAN (root mean square, with the stretches' anharmonicity taken out), which just misses our bar of 5%. HSE06's gap of amorphous InGaZnO₄ is 21% under measured ones, and DD-PBE0's and HISS's are 8 to 9% over."], "members": [{"member": "In:Ga:Zn = 1:0:1, cooled at 10 K/ps", "note": "Over 26 of 28 sites, with a standard error of about 0.04. At 1 of those 26 sites it rests on a form that is shallow in r²SCAN, with a filled level over the conduction edge or within 0.3 eV of it, and half or more of such forms ionised in a larger cell.", "r²SCAN": 1.33, "HSE06": 1.21, "DD-PBE0": 0.91, "HISS": 0.87, "HSE06, relaxed": 1.17}, {"member": "In:Ga:Zn = 5:1:6, cooled at 10 K/ps", "note": "Over 27 of 28 sites, with a standard error of about 0.03.", "r²SCAN": 1.21, "HSE06": 1.07, "DD-PBE0": 0.74, "HISS": 0.73, "HSE06, relaxed": 1.03}, {"member": "In:Ga:Zn = 2:1:3, cooled at 10 K/ps", "note": "Over 27 of 28 sites, with a standard error of about 0.04.", "r²SCAN": 1.14, "HSE06": 1.01, "DD-PBE0": 0.67, "HISS": 0.68, "HSE06, relaxed": 0.97}, {"member": "In:Ga:Zn = 1:1:2, cooled at 30 K/ps", "note": "Over 32 of 32 sites, with a standard error of about 0.04.", "r²SCAN": 1.04, "HSE06": 0.86, "DD-PBE0": 0.45, "HISS": 0.52, "HSE06, relaxed": 0.83}, {"member": "In:Ga:Zn = 0:1:1, cooled at 10 K/ps", "note": "Over 31 of 32 sites, with a standard error of about 0.03.", "r²SCAN": 0.56, "HSE06": 0.34, "DD-PBE0": -0.18, "HISS": 0.0, "HSE06, relaxed": 0.32}], "agreement": {"margin": 0.06, "all methods": {"on_each_member's_sign": {"agree": 4, "disagree": 1}, "on_each_pair's_order": {"agree": 9, "disagree": 0, "too_close_to_tell": 1}}, "HSE06 against r²SCAN": {"on_each_member's_sign": {"agree": 5, "disagree": 0}, "on_each_pair's_order": {"agree": 9, "disagree": 0, "too_close_to_tell": 1}, "mean_difference": -0.158, "mean_absolute_difference_as_percent_of_the_mean_size": 15.0, "mean_absolute_difference_in_changes_between_members_as_percent_of_their_mean_size": 14.6}, "DD-PBE0 against r²SCAN": {"on_each_member's_sign": {"agree": 4, "disagree": 1}, "on_each_pair's_order": {"agree": 10, "disagree": 0}, "mean_difference": -0.538, "mean_absolute_difference_as_percent_of_the_mean_size": 50.9, "mean_absolute_difference_in_changes_between_members_as_percent_of_their_mean_size": 44.4}, "HISS against r²SCAN": {"on_each_member's_sign": {"agree": 4, "disagree": 0, "too_close_to_tell": 1}, "on_each_pair's_order": {"agree": 9, "disagree": 0, "too_close_to_tell": 1}, "mean_difference": -0.496, "mean_absolute_difference_as_percent_of_the_mean_size": 47.0, "mean_absolute_difference_in_changes_between_members_as_percent_of_their_mean_size": 15.2}, "HSE06, relaxed against r²SCAN": {"on_each_member's_sign": {"agree": 5, "disagree": 0}, "on_each_pair's_order": {"agree": 9, "disagree": 0, "too_close_to_tell": 1}, "mean_difference": -0.192, "mean_absolute_difference_as_percent_of_the_mean_size": 18.2, "mean_absolute_difference_in_changes_between_members_as_percent_of_their_mean_size": 11.7}}}, {"quantity": "the mean over sites of the formation energy at charge −1 with H⁻ alone, in eV", "methods_and_checks": ["Plane-wave PAW DFT, in periodic amorphous cells of about 72 metal atoms that a learned potential quenched and r²SCAN relaxed. r²SCAN found the structures, and the hybrids are single points there. DD-PBE0 has 1/ε∞ of exact exchange, and HISS is a double range-separated hybrid. \"HSE06, relaxed\" is no single point, but has each structure converged again in HSE06. At each charge DFT relaxed starting structures about the site, and for a full shell that stayed there a learned potential proposed more. The lowest form at the site was taken, which needn't be the lowest in the cell. Where hops were searched, it then settled, step by step, into any lower minimum that it reaches with its electrons kept, either over less than 0.2 eV or, if that minimum is no hop away, by a way no higher than its lowest hop. Values are for the settled form unless they say otherwise. H was searched throughout one sphere, of radius 3.5 Å about an O, so its forms lie at different places. At +1 it's a hydroxyl. At −1 it was searched as H⁻ on metal, and separately as a hydroxyl beside two electrons that metals trap within 4.2 Å of the H, and a level takes the lower of those in each method unless it says otherwise. That second search mostly began by drawing two metals together as the O between them made way. It had no learned potential, hops or settling, so how fast its form arises is unknown, and charge 0 wasn't started from it. A formation energy has the Fermi level at the conduction edge, counts O from ½O₂ and H from ½H₂ at rest, and has Kumagai and Oba's correction for a charge's images. A level (q/q′) is the Fermi level at which those charges tie. Levels are counted from the same method's conduction edge in the perfect cell, with its atoms at rest, so a negative one is in the gap and a positive one in the band. A site that has no such form, as one that traps nothing, has no value. Two sites of a cell that give the same values, as where they lead to one form, count once. The methods share their sites, so they can agree on a difference that is only the sites' scatter, and the margin is only about one standard error of a difference. From each method's conduction edge, 29 levels lay on average 0.57 eV higher in r²SCAN than in the RPA with G₀W₀'s edge, and 0.40 higher in HSE06 (19 and 14% of G₀W₀'s gap). DD-PBE0's and HISS's differed from the RPA's by 2 and 5% of it (root mean squares), though their gaps are 17% wider. In a larger sample r²SCAN's offset from the RPA was about 60% greater in Ga₂O₃ than in In-rich films, and HSE06's 35% (from seven and eight levels), so both probably understate a fall in levels with Ga. Shallow forms may ionise in a larger cell, and are commonest in films with little Ga. We found no measured thermodynamic level or formation energy of this defect in an amorphous film, so those and their trends with composition are unchecked. r²SCAN and HSE06 make H a shallow donor in crystalline ZnO, In₂O₃ and β-Ga₂O₃, as H or muonium is observed to be, while DD-PBE0 and HISS put its (+1/−1) level 0.3 eV under β-Ga₂O₃'s conduction edge. In dense amorphous InGaZnO₄ each method makes the lowest H⁺ stabler than the lowest H⁻ up to the conduction edge, in all eight cells, and in HSE06 no neutral atom was stable at any of 58 sites, as measured carriers and muons imply. A hydroxyl beside two trapped electrons, which was searched after that check, is stabler than the cell's lowest H⁺ at the edge in one of them in DD-PBE0 and HISS, and in none in r²SCAN or HSE06. With no bar set, H⁻'s filled level there (at the 50 or so sites where it stood out from the valence band) was on average 27% shallower in HSE06 than a measured state that grows with H but may be OH's, and 3 to 6% deeper in HISS and DD-PBE0. Five of hydrogen's harmonic wavenumbers in crystalline ZnO and In₂O₃ were 5.3% from measured ones in r²SCAN (root mean square, with the stretches' anharmonicity taken out), which just misses our bar of 5%. HSE06's gap of amorphous InGaZnO₄ is 21% under measured ones, and DD-PBE0's and HISS's are 8 to 9% over."], "members": [{"member": "In:Ga:Zn = 1:0:1, cooled at 10 K/ps", "note": "Over 27 of 28 sites, with a standard error of about 0.07. At 1 of those 27 sites it rests on a form that is shallow in r²SCAN, with a filled level over the conduction edge or within 0.3 eV of it, and half or more of such forms ionised in a larger cell.", "r²SCAN": 1.44, "HSE06": 1.34, "DD-PBE0": 1.03, "HISS": 0.98, "HSE06, relaxed": 1.29}, {"member": "In:Ga:Zn = 5:1:6, cooled at 10 K/ps", "note": "Over 28 of 28 sites, with a standard error of about 0.06.", "r²SCAN": 1.32, "HSE06": 1.21, "DD-PBE0": 0.87, "HISS": 0.84, "HSE06, relaxed": 1.17}, {"member": "In:Ga:Zn = 2:1:3, cooled at 10 K/ps", "note": "Over 26 of 28 sites, with a standard error of about 0.06.", "r²SCAN": 1.3, "HSE06": 1.18, "DD-PBE0": 0.83, "HISS": 0.83, "HSE06, relaxed": 1.15}, {"member": "In:Ga:Zn = 1:1:2, cooled at 30 K/ps", "note": "Over 32 of 32 sites, with a standard error of about 0.05.", "r²SCAN": 1.14, "HSE06": 0.98, "DD-PBE0": 0.56, "HISS": 0.62, "HSE06, relaxed": 0.95}, {"member": "In:Ga:Zn = 0:1:1, cooled at 10 K/ps", "note": "Over 31 of 32 sites, with a standard error of about 0.06.", "r²SCAN": 0.76, "HSE06": 0.57, "DD-PBE0": 0.04, "HISS": 0.21, "HSE06, relaxed": 0.55}], "agreement": {"margin": 0.1, "all methods": {"on_each_member's_sign": {"agree": 4, "disagree": 0, "too_close_to_tell": 1}, "on_each_pair's_order": {"agree": 9, "disagree": 0, "too_close_to_tell": 1}}, "HSE06 against r²SCAN": {"on_each_member's_sign": {"agree": 5, "disagree": 0}, "on_each_pair's_order": {"agree": 9, "disagree": 0, "too_close_to_tell": 1}, "mean_difference": -0.136, "mean_absolute_difference_as_percent_of_the_mean_size": 11.4, "mean_absolute_difference_in_changes_between_members_as_percent_of_their_mean_size": 14.9}, "DD-PBE0 against r²SCAN": {"on_each_member's_sign": {"agree": 4, "disagree": 0, "too_close_to_tell": 1}, "on_each_pair's_order": {"agree": 9, "disagree": 0, "too_close_to_tell": 1}, "mean_difference": -0.526, "mean_absolute_difference_as_percent_of_the_mean_size": 44.1, "mean_absolute_difference_in_changes_between_members_as_percent_of_their_mean_size": 48.7}, "HISS against r²SCAN": {"on_each_member's_sign": {"agree": 5, "disagree": 0}, "on_each_pair's_order": {"agree": 9, "disagree": 0, "too_close_to_tell": 1}, "mean_difference": -0.496, "mean_absolute_difference_as_percent_of_the_mean_size": 41.6, "mean_absolute_difference_in_changes_between_members_as_percent_of_their_mean_size": 14.9}, "HSE06, relaxed against r²SCAN": {"on_each_member's_sign": {"agree": 5, "disagree": 0}, "on_each_pair's_order": {"agree": 9, "disagree": 0, "too_close_to_tell": 1}, "mean_difference": -0.17, "mean_absolute_difference_as_percent_of_the_mean_size": 14.3, "mean_absolute_difference_in_changes_between_members_as_percent_of_their_mean_size": 10.4}}}, {"quantity": "the mean over sites of the energy at charge −1 of the hydroxyl beside trapped electrons, over H⁻'s, in eV", "methods_and_checks": ["Plane-wave PAW DFT, in periodic amorphous cells of about 72 metal atoms that a learned potential quenched and r²SCAN relaxed. r²SCAN found the structures, and the hybrids are single points there. DD-PBE0 has 1/ε∞ of exact exchange, and HISS is a double range-separated hybrid. \"HSE06, relaxed\" is no single point, but has each structure converged again in HSE06. At each charge DFT relaxed starting structures about the site, and for a full shell that stayed there a learned potential proposed more. The lowest form at the site was taken, which needn't be the lowest in the cell. Where hops were searched, it then settled, step by step, into any lower minimum that it reaches with its electrons kept, either over less than 0.2 eV or, if that minimum is no hop away, by a way no higher than its lowest hop. Values are for the settled form unless they say otherwise. H was searched throughout one sphere, of radius 3.5 Å about an O, so its forms lie at different places. At +1 it's a hydroxyl. At −1 it was searched as H⁻ on metal, and separately as a hydroxyl beside two electrons that metals trap within 4.2 Å of the H, and a level takes the lower of those in each method unless it says otherwise. That second search mostly began by drawing two metals together as the O between them made way. It had no learned potential, hops or settling, so how fast its form arises is unknown, and charge 0 wasn't started from it. A formation energy has the Fermi level at the conduction edge, counts O from ½O₂ and H from ½H₂ at rest, and has Kumagai and Oba's correction for a charge's images. A level (q/q′) is the Fermi level at which those charges tie. Levels are counted from the same method's conduction edge in the perfect cell, with its atoms at rest, so a negative one is in the gap and a positive one in the band. A site that has no such form, as one that traps nothing, has no value. Two sites of a cell that give the same values, as where they lead to one form, count once. The methods share their sites, so they can agree on a difference that is only the sites' scatter, and the margin is only about one standard error of a difference. From each method's conduction edge, 29 levels lay on average 0.57 eV higher in r²SCAN than in the RPA with G₀W₀'s edge, and 0.40 higher in HSE06 (19 and 14% of G₀W₀'s gap). DD-PBE0's and HISS's differed from the RPA's by 2 and 5% of it (root mean squares), though their gaps are 17% wider. In a larger sample r²SCAN's offset from the RPA was about 60% greater in Ga₂O₃ than in In-rich films, and HSE06's 35% (from seven and eight levels), so both probably understate a fall in levels with Ga. Shallow forms may ionise in a larger cell, and are commonest in films with little Ga. We found no measured thermodynamic level or formation energy of this defect in an amorphous film, so those and their trends with composition are unchecked. r²SCAN and HSE06 make H a shallow donor in crystalline ZnO, In₂O₃ and β-Ga₂O₃, as H or muonium is observed to be, while DD-PBE0 and HISS put its (+1/−1) level 0.3 eV under β-Ga₂O₃'s conduction edge. In dense amorphous InGaZnO₄ each method makes the lowest H⁺ stabler than the lowest H⁻ up to the conduction edge, in all eight cells, and in HSE06 no neutral atom was stable at any of 58 sites, as measured carriers and muons imply. A hydroxyl beside two trapped electrons, which was searched after that check, is stabler than the cell's lowest H⁺ at the edge in one of them in DD-PBE0 and HISS, and in none in r²SCAN or HSE06. With no bar set, H⁻'s filled level there (at the 50 or so sites where it stood out from the valence band) was on average 27% shallower in HSE06 than a measured state that grows with H but may be OH's, and 3 to 6% deeper in HISS and DD-PBE0. Five of hydrogen's harmonic wavenumbers in crystalline ZnO and In₂O₃ were 5.3% from measured ones in r²SCAN (root mean square, with the stretches' anharmonicity taken out), which just misses our bar of 5%. HSE06's gap of amorphous InGaZnO₄ is 21% under measured ones, and DD-PBE0's and HISS's are 8 to 9% over."], "members": [{"member": "In:Ga:Zn = 1:0:1, cooled at 10 K/ps", "note": "Over 25 of 28 sites, with a standard error of about 0.11. At 17 of those 25 sites it rests on a form that is shallow in r²SCAN, with a filled level over the conduction edge or within 0.3 eV of it, and half or more of such forms ionised in a larger cell.", "r²SCAN": -0.46, "HSE06": -0.55, "DD-PBE0": -0.54, "HISS": -0.44, "HSE06, relaxed": -0.55}, {"member": "In:Ga:Zn = 5:1:6, cooled at 10 K/ps", "note": "Over 25 of 28 sites, with a standard error of about 0.08. At 19 of those 25 sites it rests on a form that is shallow in r²SCAN, with a filled level over the conduction edge or within 0.3 eV of it, and half or more of such forms ionised in a larger cell.", "r²SCAN": -0.53, "HSE06": -0.58, "DD-PBE0": -0.56, "HISS": -0.42, "HSE06, relaxed": -0.58}, {"member": "In:Ga:Zn = 2:1:3, cooled at 10 K/ps", "note": "Over 26 of 28 sites, with a standard error of about 0.08. At 14 of those 26 sites it rests on a form that is shallow in r²SCAN, with a filled level over the conduction edge or within 0.3 eV of it, and half or more of such forms ionised in a larger cell.", "r²SCAN": -0.42, "HSE06": -0.5, "DD-PBE0": -0.48, "HISS": -0.37, "HSE06, relaxed": -0.51}, {"member": "In:Ga:Zn = 1:1:2, cooled at 30 K/ps", "note": "Over 31 of 32 sites, with a standard error of about 0.06. At 17 of those 31 sites it rests on a form that is shallow in r²SCAN, with a filled level over the conduction edge or within 0.3 eV of it, and half or more of such forms ionised in a larger cell.", "r²SCAN": -0.44, "HSE06": -0.46, "DD-PBE0": -0.42, "HISS": -0.25, "HSE06, relaxed": -0.48}, {"member": "In:Ga:Zn = 0:1:1, cooled at 10 K/ps", "note": "Over 31 of 32 sites, with a standard error of about 0.07. At 1 of those 31 sites it rests on a form that is shallow in r²SCAN, with a filled level over the conduction edge or within 0.3 eV of it, and half or more of such forms ionised in a larger cell.", "r²SCAN": -0.12, "HSE06": -0.17, "DD-PBE0": -0.13, "HISS": -0.08, "HSE06, relaxed": -0.17}], "agreement": {"margin": 0.16, "all methods": {"on_each_member's_sign": {"agree": 4, "disagree": 0, "too_close_to_tell": 1}, "on_each_pair's_order": {"agree": 4, "disagree": 0, "too_close_to_tell": 6}}, "HSE06 against r²SCAN": {"on_each_member's_sign": {"agree": 4, "disagree": 0, "too_close_to_tell": 1}, "on_each_pair's_order": {"agree": 4, "disagree": 0, "too_close_to_tell": 6}, "mean_difference": -0.058, "mean_absolute_difference_as_percent_of_the_mean_size": 14.7, "mean_absolute_difference_in_changes_between_members_as_percent_of_their_mean_size": 19.8}, "DD-PBE0 against r²SCAN": {"on_each_member's_sign": {"agree": 4, "disagree": 0, "too_close_to_tell": 1}, "on_each_pair's_order": {"agree": 4, "disagree": 0, "too_close_to_tell": 6}, "mean_difference": -0.032, "mean_absolute_difference_as_percent_of_the_mean_size": 10.2, "mean_absolute_difference_in_changes_between_members_as_percent_of_their_mean_size": 29.1}, "HISS against r²SCAN": {"on_each_member's_sign": {"agree": 4, "disagree": 0, "too_close_to_tell": 1}, "on_each_pair's_order": {"agree": 4, "disagree": 0, "too_close_to_tell": 6}, "mean_difference": 0.082, "mean_absolute_difference_as_percent_of_the_mean_size": 20.8, "mean_absolute_difference_in_changes_between_members_as_percent_of_their_mean_size": 47.7}, "HSE06, relaxed against r²SCAN": {"on_each_member's_sign": {"agree": 4, "disagree": 0, "too_close_to_tell": 1}, "on_each_pair's_order": {"agree": 4, "disagree": 0, "too_close_to_tell": 6}, "mean_difference": -0.064, "mean_absolute_difference_as_percent_of_the_mean_size": 16.2, "mean_absolute_difference_in_changes_between_members_as_percent_of_their_mean_size": 16.3}}}, {"quantity": "the mean over sites of the barrier of the lowest hop found at charge +1 (the proton moves to another O), in eV", "methods_and_checks": ["Plane-wave PAW DFT, in periodic amorphous cells of about 72 metal atoms that a learned potential quenched and r²SCAN relaxed. r²SCAN found the structures, and the hybrids are single points there. DD-PBE0 has 1/ε∞ of exact exchange, and HISS is a double range-separated hybrid. \"HSE06, relaxed\" is no single point, but has each structure converged again in HSE06. At each charge DFT relaxed starting structures about the site, and for a full shell that stayed there a learned potential proposed more. The lowest form at the site was taken, which needn't be the lowest in the cell. Where hops were searched, it then settled, step by step, into any lower minimum that it reaches with its electrons kept, either over less than 0.2 eV or, if that minimum is no hop away, by a way no higher than its lowest hop. Values are for the settled form unless they say otherwise. H was searched throughout one sphere, of radius 3.5 Å about an O, so its forms lie at different places. At +1 it's a hydroxyl. At −1 it was searched as H⁻ on metal, and separately as a hydroxyl beside two electrons that metals trap within 4.2 Å of the H, and a level takes the lower of those in each method unless it says otherwise. That second search mostly began by drawing two metals together as the O between them made way. It had no learned potential, hops or settling, so how fast its form arises is unknown, and charge 0 wasn't started from it. A hop moves an O or H by over 1.5 Å to another site, or changes what an H is bonded to. It keeps any trapped electrons at every minimum and saddle on its way, and in r²SCAN has a barrier back of at least 0.15 eV. Its barrier is r²SCAN's highest saddle over the start, with no zero-point energy or correction for images. Where it has several, those within 0.1 eV of that one were tested too, and some lower ones, as where its prefactor is large. Its rate adds the waiting time over any of them that lengthens the wait by a quarter or more in some method. An untested one may still be the slowest. A rate is along that one way, and counts no time in any minimum but the start. A hop's end may fall further. A single hop may be undone, so these aren't the activation energies of diffusion. A hop is a site's lowest of its sort in r²SCAN, even where the defect would sooner ionise. A site has no value where none of that sort was converged, and may have none where its search suggests a lower one, so those that have one needn't be typical. Nor has it one in a method in which the hop is shallow, with a filled level at its start or a counted saddle over the conduction edge or within 0.3 eV of it. Two sites of a cell that give the same values, as where they lead to one form, count once. The methods share their sites, so they can agree on a difference that is only the sites' scatter, and the margin is only about one standard error of a difference. Against the RPA at the same structures, 36 barriers of defects with H were on average 12% lower in r²SCAN, and 7 to 8% in HSE06 and DD-PBE0, while HISS's scattered by 12%. For 24 of bare vacancies, the root mean square difference was 5% in HSE06 and DD-PBE0, 10% in r²SCAN and 14% in HISS. Converged again in cells eight times as large, in r²SCAN at the lower cutoff, 61 barriers moved by 0.10 eV (root mean square; 12% of their mean), and most where the defect rearranges the film widely. Nine more had saddles whose filled level lay over r²SCAN's conduction edge or within 0.3 eV of it, and at least four of those ionised. Even with their electrons kept at the defect, the nine fell by 25% on average (17% in HSE06 at those structures), and two by over 75%. We found no measurement of single hops in a film, or of H⁻'s, so only H⁺'s long-range diffusion was tested. For H⁺ in crystalline In₂O₃, HSE06's diffusivity at 450 °C was 6 times the measured one, within our bar of 30 times, but its activation energy was 44% (0.21 eV) too high, which misses our bar of 25%. In amorphous InGaZnO₄, HSE06's diffusivity (a geometric mean of eight cells) was off from four measured ones by a factor of 12 (from the logarithms' root mean square), within the bar of 30, being about 12 times too low at 100 °C and 19 times too high at 400. Its activation energy was 54% (0.44 eV) over the slope through those four, which misses the bar of 25%, and the other methods' were 46 to 68% over. The search was widened after the first comparison, in which HSE06 had a factor of 14 and 61%. The four are from one study, by way of a later paper's figure, of films rich in H whose ratio we took to be 1:1:1, and don't lie on one line: deuterium's slope up to 200 °C is 0.89 eV, and H's from 300 °C is 1.29. In crystalline ZnO, where we set no bar as measured slopes disagree, HSE06's diffusivity at 300 °C was about 85 times two measured ones, which traps may lower. Models of films' anneals and transistors' drift that were built on like calculations have missed their tests against measurements."], "members": [{"member": "In:Ga:Zn = 1:0:1, cooled at 10 K/ps", "note": "Over 27 of 28 sites, with a standard error of about 0.05.", "r²SCAN": 0.64, "HSE06": 0.64, "DD-PBE0": 0.65, "HISS": 0.69, "HSE06, relaxed": 0.64}, {"member": "In:Ga:Zn = 5:1:6, cooled at 10 K/ps", "note": "Over 26 of 28 sites, with a standard error of about 0.05.", "r²SCAN": 0.57, "HSE06": 0.6, "DD-PBE0": 0.61, "HISS": 0.67, "HSE06, relaxed": 0.6}, {"member": "In:Ga:Zn = 2:1:3, cooled at 10 K/ps", "note": "Over 25 of 28 sites, with a standard error of about 0.04.", "r²SCAN": 0.52, "HSE06": 0.54, "DD-PBE0": 0.54, "HISS": 0.59, "HSE06, relaxed": 0.54}, {"member": "In:Ga:Zn = 1:1:2, cooled at 30 K/ps", "note": "Over 28 of 32 sites, with a standard error of about 0.05.", "r²SCAN": 0.66, "HSE06": 0.68, "DD-PBE0": 0.7, "HISS": 0.75, "HSE06, relaxed": 0.68}, {"member": "In:Ga:Zn = 0:1:1, cooled at 10 K/ps", "note": "Over 29 of 32 sites, with a standard error of about 0.05.", "r²SCAN": 0.65, "HSE06": 0.69, "DD-PBE0": 0.72, "HISS": 0.78, "HSE06, relaxed": 0.69}], "agreement": {"margin": 0.07, "all methods": {"on_each_member's_sign": {"agree": 5, "disagree": 0}, "on_each_pair's_order": {"agree": 5, "disagree": 0, "too_close_to_tell": 5}}, "HSE06 against r²SCAN": {"on_each_member's_sign": {"agree": 5, "disagree": 0}, "on_each_pair's_order": {"agree": 5, "disagree": 0, "too_close_to_tell": 5}, "mean_difference": 0.022, "mean_absolute_difference_as_percent_of_the_mean_size": 3.6, "mean_absolute_difference_in_changes_between_members_as_percent_of_their_mean_size": 25.0}, "DD-PBE0 against r²SCAN": {"on_each_member's_sign": {"agree": 5, "disagree": 0}, "on_each_pair's_order": {"agree": 5, "disagree": 0, "too_close_to_tell": 5}, "mean_difference": 0.036, "mean_absolute_difference_as_percent_of_the_mean_size": 5.9, "mean_absolute_difference_in_changes_between_members_as_percent_of_their_mean_size": 38.9}, "HISS against r²SCAN": {"on_each_member's_sign": {"agree": 5, "disagree": 0}, "on_each_pair's_order": {"agree": 5, "disagree": 0, "too_close_to_tell": 5}, "mean_difference": 0.088, "mean_absolute_difference_as_percent_of_the_mean_size": 14.5, "mean_absolute_difference_in_changes_between_members_as_percent_of_their_mean_size": 52.8}, "HSE06, relaxed against r²SCAN": {"on_each_member's_sign": {"agree": 5, "disagree": 0}, "on_each_pair's_order": {"agree": 5, "disagree": 0, "too_close_to_tell": 5}, "mean_difference": 0.022, "mean_absolute_difference_as_percent_of_the_mean_size": 3.6, "mean_absolute_difference_in_changes_between_members_as_percent_of_their_mean_size": 25.0}}}, {"quantity": "the mean over sites of log10 of the rate per second of the lowest hop found at charge +1 (the proton moves to another O), at 400 °C", "methods_and_checks": ["Plane-wave PAW DFT, in periodic amorphous cells of about 72 metal atoms that a learned potential quenched and r²SCAN relaxed. r²SCAN found the structures, and the hybrids are single points there. DD-PBE0 has 1/ε∞ of exact exchange, and HISS is a double range-separated hybrid. \"HSE06, relaxed\" is no single point, but has each structure converged again in HSE06. At each charge DFT relaxed starting structures about the site, and for a full shell that stayed there a learned potential proposed more. The lowest form at the site was taken, which needn't be the lowest in the cell. Where hops were searched, it then settled, step by step, into any lower minimum that it reaches with its electrons kept, either over less than 0.2 eV or, if that minimum is no hop away, by a way no higher than its lowest hop. Values are for the settled form unless they say otherwise. H was searched throughout one sphere, of radius 3.5 Å about an O, so its forms lie at different places. At +1 it's a hydroxyl. At −1 it was searched as H⁻ on metal, and separately as a hydroxyl beside two electrons that metals trap within 4.2 Å of the H, and a level takes the lower of those in each method unless it says otherwise. That second search mostly began by drawing two metals together as the O between them made way. It had no learned potential, hops or settling, so how fast its form arises is unknown, and charge 0 wasn't started from it. A hop moves an O or H by over 1.5 Å to another site, or changes what an H is bonded to. It keeps any trapped electrons at every minimum and saddle on its way, and in r²SCAN has a barrier back of at least 0.15 eV. Its barrier is r²SCAN's highest saddle over the start, with no zero-point energy or correction for images. Where it has several, those within 0.1 eV of that one were tested too, and some lower ones, as where its prefactor is large. Its rate adds the waiting time over any of them that lengthens the wait by a quarter or more in some method. An untested one may still be the slowest. A rate is along that one way, and counts no time in any minimum but the start. A hop's end may fall further. A single hop may be undone, so these aren't the activation energies of diffusion. A hop is a site's lowest of its sort in r²SCAN, even where the defect would sooner ionise. A site has no value where none of that sort was converged, and may have none where its search suggests a lower one, so those that have one needn't be typical. Nor has it one in a method in which the hop is shallow, with a filled level at its start or a counted saddle over the conduction edge or within 0.3 eV of it. Rates are from harmonic transition-state theory with quantum modes and no thermal expansion, times Skodje and Truhlar's tunnelling factor for a parabolic barrier. A prefactor is one saddle's rate divided by exp(−barrier/kT), so it includes the zero-point energy, which the barrier leaves out. Every method's rate has r²SCAN's prefactor, in which any other mode within 15 cm⁻¹ of zero counts as 15. Two sites of a cell that give the same values, as where they lead to one form, count once. The methods share their sites, so they can agree on a difference that is only the sites' scatter, and the margin is only about one standard error of a difference. Against the RPA at the same structures, 36 barriers of defects with H were on average 12% lower in r²SCAN, and 7 to 8% in HSE06 and DD-PBE0, while HISS's scattered by 12%. For 24 of bare vacancies, the root mean square difference was 5% in HSE06 and DD-PBE0, 10% in r²SCAN and 14% in HISS. Converged again in cells eight times as large, in r²SCAN at the lower cutoff, 61 barriers moved by 0.10 eV (root mean square; 12% of their mean), and most where the defect rearranges the film widely. Nine more had saddles whose filled level lay over r²SCAN's conduction edge or within 0.3 eV of it, and at least four of those ionised. Even with their electrons kept at the defect, the nine fell by 25% on average (17% in HSE06 at those structures), and two by over 75%. We found no measurement of single hops in a film, or of H⁻'s, so only H⁺'s long-range diffusion was tested. For H⁺ in crystalline In₂O₃, HSE06's diffusivity at 450 °C was 6 times the measured one, within our bar of 30 times, but its activation energy was 44% (0.21 eV) too high, which misses our bar of 25%. In amorphous InGaZnO₄, HSE06's diffusivity (a geometric mean of eight cells) was off from four measured ones by a factor of 12 (from the logarithms' root mean square), within the bar of 30, being about 12 times too low at 100 °C and 19 times too high at 400. Its activation energy was 54% (0.44 eV) over the slope through those four, which misses the bar of 25%, and the other methods' were 46 to 68% over. The search was widened after the first comparison, in which HSE06 had a factor of 14 and 61%. The four are from one study, by way of a later paper's figure, of films rich in H whose ratio we took to be 1:1:1, and don't lie on one line: deuterium's slope up to 200 °C is 0.89 eV, and H's from 300 °C is 1.29. In crystalline ZnO, where we set no bar as measured slopes disagree, HSE06's diffusivity at 300 °C was about 85 times two measured ones, which traps may lower. Models of films' anneals and transistors' drift that were built on like calculations have missed their tests against measurements."], "members": [{"member": "In:Ga:Zn = 1:0:1, cooled at 10 K/ps", "note": "Over 26 of 28 sites, with a standard error of about 0.33. At 1 of the 28 sites the hop is too fast for the theory in some method, and the mean takes its formula's rate all the same, up to kT/h.", "r²SCAN": 8.8, "HSE06": 8.7, "DD-PBE0": 8.7, "HISS": 8.3, "HSE06, relaxed": 8.7}, {"member": "In:Ga:Zn = 5:1:6, cooled at 10 K/ps", "note": "Over 26 of 28 sites, with a standard error of about 0.32. At 1 of the 28 sites the hop is too fast for the theory in some method, and the mean takes its formula's rate all the same, up to kT/h.", "r²SCAN": 9.3, "HSE06": 9.1, "DD-PBE0": 9.1, "HISS": 8.6, "HSE06, relaxed": 9.1}, {"member": "In:Ga:Zn = 2:1:3, cooled at 10 K/ps", "note": "Over 25 of 28 sites, with a standard error of about 0.26.", "r²SCAN": 9.5, "HSE06": 9.4, "DD-PBE0": 9.4, "HISS": 9.0, "HSE06, relaxed": 9.4}, {"member": "In:Ga:Zn = 1:1:2, cooled at 30 K/ps", "note": "Over 27 of 32 sites, with a standard error of about 0.33. At 1 of the 32 sites the hop is too fast for the theory in some method, and the mean takes its formula's rate all the same, up to kT/h.", "r²SCAN": 8.7, "HSE06": 8.5, "DD-PBE0": 8.4, "HISS": 8.0, "HSE06, relaxed": 8.5}, {"member": "In:Ga:Zn = 0:1:1, cooled at 10 K/ps", "note": "Over 28 of 32 sites, with a standard error of about 0.38.", "r²SCAN": 8.4, "HSE06": 8.1, "DD-PBE0": 7.9, "HISS": 7.5, "HSE06, relaxed": 8.1}], "agreement": {"margin": 0.53, "all methods": {"on_each_member's_sign": {"agree": 5, "disagree": 0}, "on_each_pair's_order": {"agree": 5, "disagree": 0, "too_close_to_tell": 5}}, "HSE06 against r²SCAN": {"on_each_member's_sign": {"agree": 5, "disagree": 0}, "on_each_pair's_order": {"agree": 5, "disagree": 0, "too_close_to_tell": 5}, "mean_difference": -0.18, "mean_absolute_difference_as_percent_of_the_mean_size": 2.0, "mean_absolute_difference_in_changes_between_members_as_percent_of_their_mean_size": 17.9}, "DD-PBE0 against r²SCAN": {"on_each_member's_sign": {"agree": 5, "disagree": 0}, "on_each_pair's_order": {"agree": 5, "disagree": 0, "too_close_to_tell": 5}, "mean_difference": -0.24, "mean_absolute_difference_as_percent_of_the_mean_size": 2.7, "mean_absolute_difference_in_changes_between_members_as_percent_of_their_mean_size": 35.7}, "HISS against r²SCAN": {"on_each_member's_sign": {"agree": 5, "disagree": 0}, "on_each_pair's_order": {"agree": 5, "disagree": 0, "too_close_to_tell": 5}, "mean_difference": -0.66, "mean_absolute_difference_as_percent_of_the_mean_size": 7.4, "mean_absolute_difference_in_changes_between_members_as_percent_of_their_mean_size": 35.7}, "HSE06, relaxed against r²SCAN": {"on_each_member's_sign": {"agree": 5, "disagree": 0}, "on_each_pair's_order": {"agree": 5, "disagree": 0, "too_close_to_tell": 5}, "mean_difference": -0.18, "mean_absolute_difference_as_percent_of_the_mean_size": 2.0, "mean_absolute_difference_in_changes_between_members_as_percent_of_their_mean_size": 17.9}}}, {"quantity": "the mean over sites of the barrier of the lowest hop found at charge −1 (H moves among the metals), in eV", "methods_and_checks": ["Plane-wave PAW DFT, in periodic amorphous cells of about 72 metal atoms that a learned potential quenched and r²SCAN relaxed. r²SCAN found the structures, and the hybrids are single points there. DD-PBE0 has 1/ε∞ of exact exchange, and HISS is a double range-separated hybrid. \"HSE06, relaxed\" is no single point, but has each structure converged again in HSE06. At each charge DFT relaxed starting structures about the site, and for a full shell that stayed there a learned potential proposed more. The lowest form at the site was taken, which needn't be the lowest in the cell. Where hops were searched, it then settled, step by step, into any lower minimum that it reaches with its electrons kept, either over less than 0.2 eV or, if that minimum is no hop away, by a way no higher than its lowest hop. Values are for the settled form unless they say otherwise. H was searched throughout one sphere, of radius 3.5 Å about an O, so its forms lie at different places. At +1 it's a hydroxyl. At −1 it was searched as H⁻ on metal, and separately as a hydroxyl beside two electrons that metals trap within 4.2 Å of the H, and a level takes the lower of those in each method unless it says otherwise. That second search mostly began by drawing two metals together as the O between them made way. It had no learned potential, hops or settling, so how fast its form arises is unknown, and charge 0 wasn't started from it. A hop moves an O or H by over 1.5 Å to another site, or changes what an H is bonded to. It keeps any trapped electrons at every minimum and saddle on its way, and in r²SCAN has a barrier back of at least 0.15 eV. Its barrier is r²SCAN's highest saddle over the start, with no zero-point energy or correction for images. Where it has several, those within 0.1 eV of that one were tested too, and some lower ones, as where its prefactor is large. Its rate adds the waiting time over any of them that lengthens the wait by a quarter or more in some method. An untested one may still be the slowest. A rate is along that one way, and counts no time in any minimum but the start. A hop's end may fall further. A single hop may be undone, so these aren't the activation energies of diffusion. A hop is a site's lowest of its sort in r²SCAN, even where the defect would sooner ionise. A site has no value where none of that sort was converged, and may have none where its search suggests a lower one, so those that have one needn't be typical. Nor has it one in a method in which the hop is shallow, with a filled level at its start or a counted saddle over the conduction edge or within 0.3 eV of it. Two sites of a cell that give the same values, as where they lead to one form, count once. The methods share their sites, so they can agree on a difference that is only the sites' scatter, and the margin is only about one standard error of a difference. Against the RPA at the same structures, 36 barriers of defects with H were on average 12% lower in r²SCAN, and 7 to 8% in HSE06 and DD-PBE0, while HISS's scattered by 12%. For 24 of bare vacancies, the root mean square difference was 5% in HSE06 and DD-PBE0, 10% in r²SCAN and 14% in HISS. Converged again in cells eight times as large, in r²SCAN at the lower cutoff, 61 barriers moved by 0.10 eV (root mean square; 12% of their mean), and most where the defect rearranges the film widely. Nine more had saddles whose filled level lay over r²SCAN's conduction edge or within 0.3 eV of it, and at least four of those ionised. Even with their electrons kept at the defect, the nine fell by 25% on average (17% in HSE06 at those structures), and two by over 75%. We found no measurement of single hops in a film, or of H⁻'s, so only H⁺'s long-range diffusion was tested. For H⁺ in crystalline In₂O₃, HSE06's diffusivity at 450 °C was 6 times the measured one, within our bar of 30 times, but its activation energy was 44% (0.21 eV) too high, which misses our bar of 25%. In amorphous InGaZnO₄, HSE06's diffusivity (a geometric mean of eight cells) was off from four measured ones by a factor of 12 (from the logarithms' root mean square), within the bar of 30, being about 12 times too low at 100 °C and 19 times too high at 400. Its activation energy was 54% (0.44 eV) over the slope through those four, which misses the bar of 25%, and the other methods' were 46 to 68% over. The search was widened after the first comparison, in which HSE06 had a factor of 14 and 61%. The four are from one study, by way of a later paper's figure, of films rich in H whose ratio we took to be 1:1:1, and don't lie on one line: deuterium's slope up to 200 °C is 0.89 eV, and H's from 300 °C is 1.29. In crystalline ZnO, where we set no bar as measured slopes disagree, HSE06's diffusivity at 300 °C was about 85 times two measured ones, which traps may lower. Models of films' anneals and transistors' drift that were built on like calculations have missed their tests against measurements."], "members": [{"member": "In:Ga:Zn = 1:0:1, cooled at 10 K/ps", "note": "Over 25 of 28 sites, with a standard error of about 0.08. In r²SCAN the defect would probably ionise first at 8 of them, and the hop is shallow at 9 of them, where a larger cell would probably lower its barrier.", "HSE06": 0.81, "DD-PBE0": 0.82, "HISS": 0.87, "HSE06, relaxed": 0.82}, {"member": "In:Ga:Zn = 5:1:6, cooled at 10 K/ps", "note": "Over 22 of 28 sites, with a standard error of about 0.08. In r²SCAN the defect would probably ionise first at 4 of them.", "r²SCAN": 0.78, "HSE06": 0.8, "DD-PBE0": 0.8, "HISS": 0.87, "HSE06, relaxed": 0.8}, {"member": "In:Ga:Zn = 2:1:3, cooled at 10 K/ps", "note": "Over 20 of 28 sites, with a standard error of about 0.07. In r²SCAN the defect would probably ionise first at 4 of them.", "r²SCAN": 0.78, "HSE06": 0.81, "DD-PBE0": 0.81, "HISS": 0.89, "HSE06, relaxed": 0.81}, {"member": "In:Ga:Zn = 1:1:2, cooled at 30 K/ps", "note": "Over 30 of 32 sites, with a standard error of about 0.06. In r²SCAN the defect would probably ionise first at 3 of them.", "r²SCAN": 0.75, "HSE06": 0.78, "DD-PBE0": 0.8, "HISS": 0.86, "HSE06, relaxed": 0.79}, {"member": "In:Ga:Zn = 0:1:1, cooled at 10 K/ps", "note": "Over 31 of 32 sites, with a standard error of about 0.08. In r²SCAN the defect would probably ionise first at 1 of them.", "r²SCAN": 0.79, "HSE06": 0.81, "DD-PBE0": 0.82, "HISS": 0.86, "HSE06, relaxed": 0.81}], "agreement": {"margin": 0.12, "all methods": {"on_each_member's_sign": {"agree": 5, "disagree": 0}, "on_each_pair's_order": {"agree": 0, "disagree": 0, "too_close_to_tell": 10}}, "DD-PBE0 against HSE06": {"on_each_member's_sign": {"agree": 5, "disagree": 0}, "on_each_pair's_order": {"agree": 0, "disagree": 0, "too_close_to_tell": 10}, "mean_difference": 0.008, "mean_absolute_difference_as_percent_of_the_mean_size": 1.0, "mean_absolute_difference_in_changes_between_members_as_percent_of_their_mean_size": null}, "HISS against HSE06": {"on_each_member's_sign": {"agree": 5, "disagree": 0}, "on_each_pair's_order": {"agree": 0, "disagree": 0, "too_close_to_tell": 10}, "mean_difference": 0.068, "mean_absolute_difference_as_percent_of_the_mean_size": 8.5, "mean_absolute_difference_in_changes_between_members_as_percent_of_their_mean_size": null}, "HSE06, relaxed against HSE06": {"on_each_member's_sign": {"agree": 5, "disagree": 0}, "on_each_pair's_order": {"agree": 0, "disagree": 0, "too_close_to_tell": 10}, "mean_difference": 0.004, "mean_absolute_difference_as_percent_of_the_mean_size": 0.5, "mean_absolute_difference_in_changes_between_members_as_percent_of_their_mean_size": null}, "r²SCAN against HSE06": {"on_each_member's_sign": {"agree": 4, "disagree": 0}, "on_each_pair's_order": {"agree": 0, "disagree": 0, "too_close_to_tell": 6}, "mean_difference": -0.025, "mean_absolute_difference_as_percent_of_the_mean_size": 3.1, "mean_absolute_difference_in_changes_between_members_as_percent_of_their_mean_size": null}}}, {"quantity": "the mean over sites of log10 of the rate per second of the lowest hop found at charge −1 (H moves among the metals), at 400 °C", "methods_and_checks": ["Plane-wave PAW DFT, in periodic amorphous cells of about 72 metal atoms that a learned potential quenched and r²SCAN relaxed. r²SCAN found the structures, and the hybrids are single points there. DD-PBE0 has 1/ε∞ of exact exchange, and HISS is a double range-separated hybrid. \"HSE06, relaxed\" is no single point, but has each structure converged again in HSE06. At each charge DFT relaxed starting structures about the site, and for a full shell that stayed there a learned potential proposed more. The lowest form at the site was taken, which needn't be the lowest in the cell. Where hops were searched, it then settled, step by step, into any lower minimum that it reaches with its electrons kept, either over less than 0.2 eV or, if that minimum is no hop away, by a way no higher than its lowest hop. Values are for the settled form unless they say otherwise. H was searched throughout one sphere, of radius 3.5 Å about an O, so its forms lie at different places. At +1 it's a hydroxyl. At −1 it was searched as H⁻ on metal, and separately as a hydroxyl beside two electrons that metals trap within 4.2 Å of the H, and a level takes the lower of those in each method unless it says otherwise. That second search mostly began by drawing two metals together as the O between them made way. It had no learned potential, hops or settling, so how fast its form arises is unknown, and charge 0 wasn't started from it. A hop moves an O or H by over 1.5 Å to another site, or changes what an H is bonded to. It keeps any trapped electrons at every minimum and saddle on its way, and in r²SCAN has a barrier back of at least 0.15 eV. Its barrier is r²SCAN's highest saddle over the start, with no zero-point energy or correction for images. Where it has several, those within 0.1 eV of that one were tested too, and some lower ones, as where its prefactor is large. Its rate adds the waiting time over any of them that lengthens the wait by a quarter or more in some method. An untested one may still be the slowest. A rate is along that one way, and counts no time in any minimum but the start. A hop's end may fall further. A single hop may be undone, so these aren't the activation energies of diffusion. A hop is a site's lowest of its sort in r²SCAN, even where the defect would sooner ionise. A site has no value where none of that sort was converged, and may have none where its search suggests a lower one, so those that have one needn't be typical. Nor has it one in a method in which the hop is shallow, with a filled level at its start or a counted saddle over the conduction edge or within 0.3 eV of it. Rates are from harmonic transition-state theory with quantum modes and no thermal expansion, times Skodje and Truhlar's tunnelling factor for a parabolic barrier. A prefactor is one saddle's rate divided by exp(−barrier/kT), so it includes the zero-point energy, which the barrier leaves out. Every method's rate has r²SCAN's prefactor, in which any other mode within 15 cm⁻¹ of zero counts as 15. Two sites of a cell that give the same values, as where they lead to one form, count once. The methods share their sites, so they can agree on a difference that is only the sites' scatter, and the margin is only about one standard error of a difference. Against the RPA at the same structures, 36 barriers of defects with H were on average 12% lower in r²SCAN, and 7 to 8% in HSE06 and DD-PBE0, while HISS's scattered by 12%. For 24 of bare vacancies, the root mean square difference was 5% in HSE06 and DD-PBE0, 10% in r²SCAN and 14% in HISS. Converged again in cells eight times as large, in r²SCAN at the lower cutoff, 61 barriers moved by 0.10 eV (root mean square; 12% of their mean), and most where the defect rearranges the film widely. Nine more had saddles whose filled level lay over r²SCAN's conduction edge or within 0.3 eV of it, and at least four of those ionised. Even with their electrons kept at the defect, the nine fell by 25% on average (17% in HSE06 at those structures), and two by over 75%. We found no measurement of single hops in a film, or of H⁻'s, so only H⁺'s long-range diffusion was tested. For H⁺ in crystalline In₂O₃, HSE06's diffusivity at 450 °C was 6 times the measured one, within our bar of 30 times, but its activation energy was 44% (0.21 eV) too high, which misses our bar of 25%. In amorphous InGaZnO₄, HSE06's diffusivity (a geometric mean of eight cells) was off from four measured ones by a factor of 12 (from the logarithms' root mean square), within the bar of 30, being about 12 times too low at 100 °C and 19 times too high at 400. Its activation energy was 54% (0.44 eV) over the slope through those four, which misses the bar of 25%, and the other methods' were 46 to 68% over. The search was widened after the first comparison, in which HSE06 had a factor of 14 and 61%. The four are from one study, by way of a later paper's figure, of films rich in H whose ratio we took to be 1:1:1, and don't lie on one line: deuterium's slope up to 200 °C is 0.89 eV, and H's from 300 °C is 1.29. In crystalline ZnO, where we set no bar as measured slopes disagree, HSE06's diffusivity at 300 °C was about 85 times two measured ones, which traps may lower. Models of films' anneals and transistors' drift that were built on like calculations have missed their tests against measurements."], "members": [{"member": "In:Ga:Zn = 1:0:1, cooled at 10 K/ps", "note": "Over 24 of 28 sites, with a standard error of about 0.47. In r²SCAN the defect would probably ionise first at 8 of them, and the hop is shallow at 8 of them, where a larger cell would probably lower its barrier. At 2 of the 28 sites the hop is too fast for the theory in some method, and the mean takes its formula's rate all the same, up to kT/h.", "HSE06": 7.2, "DD-PBE0": 7.1, "HISS": 6.8, "HSE06, relaxed": 7.1}, {"member": "In:Ga:Zn = 5:1:6, cooled at 10 K/ps", "note": "Over 22 of 28 sites, with a standard error of about 0.55. In r²SCAN the defect would probably ionise first at 4 of them.", "r²SCAN": 7.3, "HSE06": 7.2, "DD-PBE0": 7.2, "HISS": 6.7, "HSE06, relaxed": 7.2}, {"member": "In:Ga:Zn = 2:1:3, cooled at 10 K/ps", "note": "Over 20 of 28 sites, with a standard error of about 0.53. In r²SCAN the defect would probably ionise first at 4 of them.", "r²SCAN": 7.7, "HSE06": 7.5, "DD-PBE0": 7.4, "HISS": 6.8, "HSE06, relaxed": 7.5}, {"member": "In:Ga:Zn = 1:1:2, cooled at 30 K/ps", "note": "Over 30 of 32 sites, with a standard error of about 0.47. In r²SCAN the defect would probably ionise first at 3 of them.", "r²SCAN": 7.7, "HSE06": 7.4, "DD-PBE0": 7.3, "HISS": 6.8, "HSE06, relaxed": 7.4}, {"member": "In:Ga:Zn = 0:1:1, cooled at 10 K/ps", "note": "Over 31 of 32 sites, with a standard error of about 0.55. In r²SCAN the defect would probably ionise first at 1 of them.", "r²SCAN": 7.3, "HSE06": 7.1, "DD-PBE0": 7.0, "HISS": 6.7, "HSE06, relaxed": 7.1}], "agreement": {"margin": 0.78, "all methods": {"on_each_member's_sign": {"agree": 5, "disagree": 0}, "on_each_pair's_order": {"agree": 0, "disagree": 0, "too_close_to_tell": 10}}, "DD-PBE0 against HSE06": {"on_each_member's_sign": {"agree": 5, "disagree": 0}, "on_each_pair's_order": {"agree": 0, "disagree": 0, "too_close_to_tell": 10}, "mean_difference": -0.08, "mean_absolute_difference_as_percent_of_the_mean_size": 1.1, "mean_absolute_difference_in_changes_between_members_as_percent_of_their_mean_size": null}, "HISS against HSE06": {"on_each_member's_sign": {"agree": 5, "disagree": 0}, "on_each_pair's_order": {"agree": 0, "disagree": 0, "too_close_to_tell": 10}, "mean_difference": -0.52, "mean_absolute_difference_as_percent_of_the_mean_size": 7.1, "mean_absolute_difference_in_changes_between_members_as_percent_of_their_mean_size": null}, "HSE06, relaxed against HSE06": {"on_each_member's_sign": {"agree": 5, "disagree": 0}, "on_each_pair's_order": {"agree": 0, "disagree": 0, "too_close_to_tell": 10}, "mean_difference": -0.02, "mean_absolute_difference_as_percent_of_the_mean_size": 0.3, "mean_absolute_difference_in_changes_between_members_as_percent_of_their_mean_size": null}, "r²SCAN against HSE06": {"on_each_member's_sign": {"agree": 4, "disagree": 0}, "on_each_pair's_order": {"agree": 0, "disagree": 0, "too_close_to_tell": 6}, "mean_difference": 0.2, "mean_absolute_difference_as_percent_of_the_mean_size": 2.7, "mean_absolute_difference_in_changes_between_members_as_percent_of_their_mean_size": null}}}, {"quantity": "the mean over sites of the barrier of the lowest hop found at charge −1 (from H on metal to a hydroxyl), in eV", "methods_and_checks": ["Plane-wave PAW DFT, in periodic amorphous cells of about 72 metal atoms that a learned potential quenched and r²SCAN relaxed. r²SCAN found the structures, and the hybrids are single points there. DD-PBE0 has 1/ε∞ of exact exchange, and HISS is a double range-separated hybrid. \"HSE06, relaxed\" is no single point, but has each structure converged again in HSE06. At each charge DFT relaxed starting structures about the site, and for a full shell that stayed there a learned potential proposed more. The lowest form at the site was taken, which needn't be the lowest in the cell. Where hops were searched, it then settled, step by step, into any lower minimum that it reaches with its electrons kept, either over less than 0.2 eV or, if that minimum is no hop away, by a way no higher than its lowest hop. Values are for the settled form unless they say otherwise. H was searched throughout one sphere, of radius 3.5 Å about an O, so its forms lie at different places. At +1 it's a hydroxyl. At −1 it was searched as H⁻ on metal, and separately as a hydroxyl beside two electrons that metals trap within 4.2 Å of the H, and a level takes the lower of those in each method unless it says otherwise. That second search mostly began by drawing two metals together as the O between them made way. It had no learned potential, hops or settling, so how fast its form arises is unknown, and charge 0 wasn't started from it. A hop moves an O or H by over 1.5 Å to another site, or changes what an H is bonded to. It keeps any trapped electrons at every minimum and saddle on its way, and in r²SCAN has a barrier back of at least 0.15 eV. Its barrier is r²SCAN's highest saddle over the start, with no zero-point energy or correction for images. Where it has several, those within 0.1 eV of that one were tested too, and some lower ones, as where its prefactor is large. Its rate adds the waiting time over any of them that lengthens the wait by a quarter or more in some method. An untested one may still be the slowest. A rate is along that one way, and counts no time in any minimum but the start. A hop's end may fall further. A single hop may be undone, so these aren't the activation energies of diffusion. A hop is a site's lowest of its sort in r²SCAN, even where the defect would sooner ionise. A site has no value where none of that sort was converged, and may have none where its search suggests a lower one, so those that have one needn't be typical. Nor has it one in a method in which the hop is shallow, with a filled level at its start or a counted saddle over the conduction edge or within 0.3 eV of it. Two sites of a cell that give the same values, as where they lead to one form, count once. The methods share their sites, so they can agree on a difference that is only the sites' scatter, and the margin is only about one standard error of a difference. Against the RPA at the same structures, 36 barriers of defects with H were on average 12% lower in r²SCAN, and 7 to 8% in HSE06 and DD-PBE0, while HISS's scattered by 12%. For 24 of bare vacancies, the root mean square difference was 5% in HSE06 and DD-PBE0, 10% in r²SCAN and 14% in HISS. Converged again in cells eight times as large, in r²SCAN at the lower cutoff, 61 barriers moved by 0.10 eV (root mean square; 12% of their mean), and most where the defect rearranges the film widely. Nine more had saddles whose filled level lay over r²SCAN's conduction edge or within 0.3 eV of it, and at least four of those ionised. Even with their electrons kept at the defect, the nine fell by 25% on average (17% in HSE06 at those structures), and two by over 75%. We found no measurement of single hops in a film, or of H⁻'s, so only H⁺'s long-range diffusion was tested. For H⁺ in crystalline In₂O₃, HSE06's diffusivity at 450 °C was 6 times the measured one, within our bar of 30 times, but its activation energy was 44% (0.21 eV) too high, which misses our bar of 25%. In amorphous InGaZnO₄, HSE06's diffusivity (a geometric mean of eight cells) was off from four measured ones by a factor of 12 (from the logarithms' root mean square), within the bar of 30, being about 12 times too low at 100 °C and 19 times too high at 400. Its activation energy was 54% (0.44 eV) over the slope through those four, which misses the bar of 25%, and the other methods' were 46 to 68% over. The search was widened after the first comparison, in which HSE06 had a factor of 14 and 61%. The four are from one study, by way of a later paper's figure, of films rich in H whose ratio we took to be 1:1:1, and don't lie on one line: deuterium's slope up to 200 °C is 0.89 eV, and H's from 300 °C is 1.29. In crystalline ZnO, where we set no bar as measured slopes disagree, HSE06's diffusivity at 300 °C was about 85 times two measured ones, which traps may lower. Models of films' anneals and transistors' drift that were built on like calculations have missed their tests against measurements."], "members": [{"member": "In:Ga:Zn = 1:0:1, cooled at 10 K/ps", "note": "Over 7 of 28 sites, with a standard error of about 0.08. In r²SCAN the defect would probably ionise first at 2 of them, and the hop is shallow at 7 of them, where a larger cell would probably lower its barrier.", "HSE06": 0.92, "DD-PBE0": 0.93, "HISS": 1.1, "HSE06, relaxed": 0.92}, {"member": "In:Ga:Zn = 5:1:6, cooled at 10 K/ps", "note": "Over 8 of 28 sites, with a standard error of about 0.08. In r²SCAN the defect would probably ionise first at 2 of them, and the hop is shallow at 8 of them, where a larger cell would probably lower its barrier.", "HSE06": 1.23, "DD-PBE0": 1.24, "HISS": 1.38, "HSE06, relaxed": 1.23}, {"member": "In:Ga:Zn = 2:1:3, cooled at 10 K/ps", "note": "Over 11 of 28 sites, with a standard error of about 0.09. In r²SCAN the defect would probably ionise first at 3 of them, and the hop is shallow at 7 of them, where a larger cell would probably lower its barrier.", "HSE06": 1.03, "DD-PBE0": 1.05, "HISS": 1.22, "HSE06, relaxed": 1.03}, {"member": "In:Ga:Zn = 1:1:2, cooled at 30 K/ps", "note": "Over 10 of 32 sites, with a standard error of about 0.11. In r²SCAN the defect would probably ionise first at 2 of them, and the hop is shallow at 8 of them, where a larger cell would probably lower its barrier.", "HSE06": 1.27, "DD-PBE0": 1.31, "HISS": 1.47, "HSE06, relaxed": 1.26}, {"member": "In:Ga:Zn = 0:1:1, cooled at 10 K/ps", "note": "Over 17 of 32 sites, with a standard error of about 0.09. In r²SCAN the defect would probably ionise first at 1 of them, and the hop is shallow at 7 of them, where a larger cell would probably lower its barrier.", "HSE06": 1.42, "DD-PBE0": 1.51, "HISS": 1.67, "HSE06, relaxed": 1.42}], "agreement": {"margin": 0.16, "all methods": {"on_each_member's_sign": {"agree": 5, "disagree": 0}, "on_each_pair's_order": {"agree": 6, "disagree": 0, "too_close_to_tell": 4}}, "DD-PBE0 against HSE06": {"on_each_member's_sign": {"agree": 5, "disagree": 0}, "on_each_pair's_order": {"agree": 7, "disagree": 0, "too_close_to_tell": 3}, "mean_difference": 0.034, "mean_absolute_difference_as_percent_of_the_mean_size": 2.9, "mean_absolute_difference_in_changes_between_members_as_percent_of_their_mean_size": 15.3}, "HISS against HSE06": {"on_each_member's_sign": {"agree": 5, "disagree": 0}, "on_each_pair's_order": {"agree": 6, "disagree": 0, "too_close_to_tell": 4}, "mean_difference": 0.194, "mean_absolute_difference_as_percent_of_the_mean_size": 16.5, "mean_absolute_difference_in_changes_between_members_as_percent_of_their_mean_size": 17.7}, "HSE06, relaxed against HSE06": {"on_each_member's_sign": {"agree": 5, "disagree": 0}, "on_each_pair's_order": {"agree": 7, "disagree": 0, "too_close_to_tell": 3}, "mean_difference": -0.002, "mean_absolute_difference_as_percent_of_the_mean_size": 0.2, "mean_absolute_difference_in_changes_between_members_as_percent_of_their_mean_size": 1.6}}}, {"quantity": "the mean over sites of log10 of the rate per second of the lowest hop found at charge −1 (from H on metal to a hydroxyl), at 400 °C", "methods_and_checks": ["Plane-wave PAW DFT, in periodic amorphous cells of about 72 metal atoms that a learned potential quenched and r²SCAN relaxed. r²SCAN found the structures, and the hybrids are single points there. DD-PBE0 has 1/ε∞ of exact exchange, and HISS is a double range-separated hybrid. \"HSE06, relaxed\" is no single point, but has each structure converged again in HSE06. At each charge DFT relaxed starting structures about the site, and for a full shell that stayed there a learned potential proposed more. The lowest form at the site was taken, which needn't be the lowest in the cell. Where hops were searched, it then settled, step by step, into any lower minimum that it reaches with its electrons kept, either over less than 0.2 eV or, if that minimum is no hop away, by a way no higher than its lowest hop. Values are for the settled form unless they say otherwise. H was searched throughout one sphere, of radius 3.5 Å about an O, so its forms lie at different places. At +1 it's a hydroxyl. At −1 it was searched as H⁻ on metal, and separately as a hydroxyl beside two electrons that metals trap within 4.2 Å of the H, and a level takes the lower of those in each method unless it says otherwise. That second search mostly began by drawing two metals together as the O between them made way. It had no learned potential, hops or settling, so how fast its form arises is unknown, and charge 0 wasn't started from it. A hop moves an O or H by over 1.5 Å to another site, or changes what an H is bonded to. It keeps any trapped electrons at every minimum and saddle on its way, and in r²SCAN has a barrier back of at least 0.15 eV. Its barrier is r²SCAN's highest saddle over the start, with no zero-point energy or correction for images. Where it has several, those within 0.1 eV of that one were tested too, and some lower ones, as where its prefactor is large. Its rate adds the waiting time over any of them that lengthens the wait by a quarter or more in some method. An untested one may still be the slowest. A rate is along that one way, and counts no time in any minimum but the start. A hop's end may fall further. A single hop may be undone, so these aren't the activation energies of diffusion. A hop is a site's lowest of its sort in r²SCAN, even where the defect would sooner ionise. A site has no value where none of that sort was converged, and may have none where its search suggests a lower one, so those that have one needn't be typical. Nor has it one in a method in which the hop is shallow, with a filled level at its start or a counted saddle over the conduction edge or within 0.3 eV of it. Rates are from harmonic transition-state theory with quantum modes and no thermal expansion, times Skodje and Truhlar's tunnelling factor for a parabolic barrier. A prefactor is one saddle's rate divided by exp(−barrier/kT), so it includes the zero-point energy, which the barrier leaves out. Every method's rate has r²SCAN's prefactor, in which any other mode within 15 cm⁻¹ of zero counts as 15. Two sites of a cell that give the same values, as where they lead to one form, count once. The methods share their sites, so they can agree on a difference that is only the sites' scatter, and the margin is only about one standard error of a difference. Against the RPA at the same structures, 36 barriers of defects with H were on average 12% lower in r²SCAN, and 7 to 8% in HSE06 and DD-PBE0, while HISS's scattered by 12%. For 24 of bare vacancies, the root mean square difference was 5% in HSE06 and DD-PBE0, 10% in r²SCAN and 14% in HISS. Converged again in cells eight times as large, in r²SCAN at the lower cutoff, 61 barriers moved by 0.10 eV (root mean square; 12% of their mean), and most where the defect rearranges the film widely. Nine more had saddles whose filled level lay over r²SCAN's conduction edge or within 0.3 eV of it, and at least four of those ionised. Even with their electrons kept at the defect, the nine fell by 25% on average (17% in HSE06 at those structures), and two by over 75%. We found no measurement of single hops in a film, or of H⁻'s, so only H⁺'s long-range diffusion was tested. For H⁺ in crystalline In₂O₃, HSE06's diffusivity at 450 °C was 6 times the measured one, within our bar of 30 times, but its activation energy was 44% (0.21 eV) too high, which misses our bar of 25%. In amorphous InGaZnO₄, HSE06's diffusivity (a geometric mean of eight cells) was off from four measured ones by a factor of 12 (from the logarithms' root mean square), within the bar of 30, being about 12 times too low at 100 °C and 19 times too high at 400. Its activation energy was 54% (0.44 eV) over the slope through those four, which misses the bar of 25%, and the other methods' were 46 to 68% over. The search was widened after the first comparison, in which HSE06 had a factor of 14 and 61%. The four are from one study, by way of a later paper's figure, of films rich in H whose ratio we took to be 1:1:1, and don't lie on one line: deuterium's slope up to 200 °C is 0.89 eV, and H's from 300 °C is 1.29. In crystalline ZnO, where we set no bar as measured slopes disagree, HSE06's diffusivity at 300 °C was about 85 times two measured ones, which traps may lower. Models of films' anneals and transistors' drift that were built on like calculations have missed their tests against measurements."], "members": [{"member": "In:Ga:Zn = 1:0:1, cooled at 10 K/ps", "note": "Over 7 of 28 sites, with a standard error of about 0.57. In r²SCAN the defect would probably ionise first at 2 of them, and the hop is shallow at 7 of them, where a larger cell would probably lower its barrier.", "HSE06": 6.9, "DD-PBE0": 6.9, "HISS": 5.6, "HSE06, relaxed": 7.0}, {"member": "In:Ga:Zn = 5:1:6, cooled at 10 K/ps", "note": "Over 8 of 28 sites, with a standard error of about 0.59. In r²SCAN the defect would probably ionise first at 2 of them, and the hop is shallow at 8 of them, where a larger cell would probably lower its barrier.", "HSE06": 4.6, "DD-PBE0": 4.4, "HISS": 3.4, "HSE06, relaxed": 4.6}, {"member": "In:Ga:Zn = 2:1:3, cooled at 10 K/ps", "note": "Over 11 of 28 sites, with a standard error of about 0.64. In r²SCAN the defect would probably ionise first at 3 of them, and the hop is shallow at 7 of them, where a larger cell would probably lower its barrier.", "HSE06": 6.2, "DD-PBE0": 6.0, "HISS": 4.7, "HSE06, relaxed": 6.2}, {"member": "In:Ga:Zn = 1:1:2, cooled at 30 K/ps", "note": "Over 10 of 32 sites, with a standard error of about 0.80. In r²SCAN the defect would probably ionise first at 2 of them, and the hop is shallow at 8 of them, where a larger cell would probably lower its barrier.", "HSE06": 4.6, "DD-PBE0": 4.3, "HISS": 3.1, "HSE06, relaxed": 4.7}, {"member": "In:Ga:Zn = 0:1:1, cooled at 10 K/ps", "note": "Over 17 of 32 sites, with a standard error of about 0.55. In r²SCAN the defect would probably ionise first at 1 of them, and the hop is shallow at 7 of them, where a larger cell would probably lower its barrier.", "HSE06": 3.6, "DD-PBE0": 3.0, "HISS": 1.8, "HSE06, relaxed": 3.7}], "agreement": {"margin": 1.13, "all methods": {"on_each_member's_sign": {"agree": 5, "disagree": 0}, "on_each_pair's_order": {"agree": 6, "disagree": 0, "too_close_to_tell": 4}}, "DD-PBE0 against HSE06": {"on_each_member's_sign": {"agree": 5, "disagree": 0}, "on_each_pair's_order": {"agree": 6, "disagree": 0, "too_close_to_tell": 4}, "mean_difference": -0.26, "mean_absolute_difference_as_percent_of_the_mean_size": 5.0, "mean_absolute_difference_in_changes_between_members_as_percent_of_their_mean_size": 15.9}, "HISS against HSE06": {"on_each_member's_sign": {"agree": 5, "disagree": 0}, "on_each_pair's_order": {"agree": 6, "disagree": 0, "too_close_to_tell": 4}, "mean_difference": -1.46, "mean_absolute_difference_as_percent_of_the_mean_size": 28.2, "mean_absolute_difference_in_changes_between_members_as_percent_of_their_mean_size": 17.1}, "HSE06, relaxed against HSE06": {"on_each_member's_sign": {"agree": 5, "disagree": 0}, "on_each_pair's_order": {"agree": 6, "disagree": 0, "too_close_to_tell": 4}, "mean_difference": 0.06, "mean_absolute_difference_as_percent_of_the_mean_size": 1.2, "mean_absolute_difference_in_changes_between_members_as_percent_of_their_mean_size": 3.7}}}]}